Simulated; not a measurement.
{"series": "N atoms in place of O in amorphous InGaZnO₄ of low density (4.75 g/cm³)", "what_changes": "the site, named by the metals about the O that was taken out", "about": "These values are gathered from the members' own records, and the series may have further members that aren't given here. A pair of members is compared in the methods that have both. The methods disagree on it if two put it in opposite orders, each by more than any stated margin, and it's otherwise too close to tell if one is within that margin. Signs are counted likewise. A percentage is null where the mean size is within the margin. Agreement between methods doesn't show that they're right.", "quantities": [{"quantity": "the level (+1/−1) from the conduction edge, in eV", "methods_and_checks": ["Plane-wave PAW DFT in our DFT code, in periodic amorphous cells of about 72 metal atoms that a learned potential quenched and r²SCAN relaxed. r²SCAN found the structures, and the hybrids are single points there. DD-PBE0 has 1/ε∞ of exact exchange, and HISS is a double range-separated hybrid. Each site is an O that was chosen at random, apart from its cell's others. \"HSE06, relaxed\" is no single point, but has each structure converged again in HSE06. At each charge DFT relaxed starting structures about the site. Where a first round of those gave a form of the wanted sort, with an even number of electrons, a learned potential proposed more. The lowest form of that sort was taken, which needn't be the lowest in the cell. Where hops were searched, it then settled, step by step, into any lower minimum that it reaches with its charge kept, either over less than 0.2 eV or, if that minimum is no hop away, by a way no higher than its lowest hop. The film wasn't annealed about it. At −1 it's the ion N³⁻ at the chosen O's site, or within 2.5 Å of it. At 0 that N has one hole, and at +1 it's bonded to a neighbouring O, wherever the two then lie. A lone N with two holes, or one that is bonded to several O, wasn't searched. A single hole counts as trapped if two atoms have at least 0.45 of its spin in r²SCAN, by Hirshfeld's moments. r²SCAN tends to spread a hole, and to distort the film too little about it. It may find none where a hybrid would, and the hybrids' single points may bind one too weakly. That, or a missed form, would make the correlation energy U too low. A formation energy has the Fermi level at the same method's conduction edge, counts N from ½N₂ and O from ½O₂ at rest, and has Kumagai and Oba's correction for a charge's images. A level (q/q′) is the Fermi level at which those charges' lowest forms tie. Unless they say otherwise, levels are counted from the same method's conduction edge in the perfect cell, with its atoms at rest, so a positive one is in the band. The valence edge is that cell's highest filled level, and a level under it means that the holes would rather be in the band. Two charges' forms may lie at different places, and what is calculated from both then includes the energy of that move. A site that has no such form, as one that traps nothing, has no value. At 30 sites of ten such defects in three compositions, r²SCAN's search was repeated with up to twice the starts and other random shakes. Of their 55 forms, 51 kept their energy within 0.05 eV. The other four differed by 0.3 to 0.5 eV (20 to 35% of r²SCAN's mean gap), two each way, so a search can miss a lower form. In cells four times as large, relaxed again in r²SCAN at the lower cutoff and with no new search, 55 formation energies moved by 0.13 eV, and 39 levels by 0.12 (root mean squares; both about 9% of that gap). Those of charged added O, of two holes and of two trapped electrons moved by up to 0.5. At the same structures, 16 r²SCAN levels differed in VASP by 0.04 eV, and 47 formation energies by 0.08 (root mean squares; 3 and 6% of that gap). From each method's conduction edge, 27 two-electron levels of added O, and of N, F or Cl in an O's place, lay on average 0.60 eV higher in r²SCAN than in the RPA with G₀W₀'s edge, and 0.42 higher in HSE06 (20 and 14% of G₀W₀'s gap). DD-PBE0's and HISS's differed from the RPA's by 2 and 4% of it (root mean squares). No energy or level of this defect in an amorphous film was compared with a measurement, so those and their trends with composition are unchecked. In crystals, the enthalpies of making Zn₃N₂, GaN and InN from their metals' oxides and N₂, with O₂ given off, were compared with measured ones, at 298 K and with r²SCAN's harmonic modes. HSE06's were 8% too low (0.39 eV for each N; a root mean square), which misses our bar of 0.2 eV, DD-PBE0's 8%, r²SCAN's 6% and HISS's 3%. HSE06's changes between metals were off by 22% of the measured changes, within our bar of 50%. In crystalline ZnO, the (0/−1) level's depth under the conduction edge was compared with a measured optical threshold. HSE06's was 45% too shallow (0.95 eV), which misses our bar of 0.3 eV, r²SCAN's 72%, DD-PBE0's 30% and HISS's 27%, though a threshold can overstate a level's depth. There HSE06 puts most of the neutral form's hole on N, as is observed. The level's change between oxides is unchecked. HSE06's gap of amorphous InGaZnO₄ is 21% under measured ones, and DD-PBE0's and HISS's are 8 to 9% over."], "members": [{"member": "cell 1, site 143 (In3)", "note": "Its charges' forms lie 2.2 Å apart.", "r²SCAN": -0.67, "HSE06": -0.85, "DD-PBE0": -1.45, "HISS": -1.13, "HSE06, relaxed": -0.88}, {"member": "cell 1, site 149 (In2Ga)", "r²SCAN": -1.06, "HSE06": -1.24, "DD-PBE0": -1.85, "HISS": -1.55, "HSE06, relaxed": -1.28}, {"member": "cell 2, site 127 (InGa2)", "r²SCAN": -0.8, "HSE06": -0.96, "DD-PBE0": -1.62, "HISS": -1.33, "HSE06, relaxed": -0.99}, {"member": "cell 2, site 135 (GaZn2)", "r²SCAN": -0.83, "HSE06": -0.99, "DD-PBE0": -1.59, "HISS": -1.3, "HSE06, relaxed": -1.01}, {"member": "cell 3, site 119 (InZn3)", "note": "Its charges' forms lie 2.3 Å apart.", "r²SCAN": -0.54, "HSE06": -0.76, "DD-PBE0": -1.44, "HISS": -1.19, "HSE06, relaxed": -0.79}, {"member": "cell 3, site 133 (Ga2Zn)", "note": "Its charges' forms lie 2.1 Å apart. One of its forms is shallow in r²SCAN.", "r²SCAN": -0.68, "HSE06": -0.89, "DD-PBE0": -1.5, "HISS": -1.25, "HSE06, relaxed": -0.92}, {"member": "cell 4, site 166 (GaZn3)", "r²SCAN": -1.09, "HSE06": -1.27, "DD-PBE0": -1.92, "HISS": -1.65, "HSE06, relaxed": -1.3}, {"member": "cell 4, site 97 (In2Zn)", "r²SCAN": -0.71, "HSE06": -0.86, "DD-PBE0": -1.49, "HISS": -1.22, "HSE06, relaxed": -0.89}, {"member": "cell 5, site 150 (In2Ga)", "note": "Its charges' forms lie 2.2 Å apart.", "r²SCAN": -0.49, "HSE06": -0.67, "DD-PBE0": -1.33, "HISS": -1.03, "HSE06, relaxed": -0.7}, {"member": "cell 5, site 161 (In2Ga)", "r²SCAN": -0.84, "HSE06": -1.04, "DD-PBE0": -1.71, "HISS": -1.45, "HSE06, relaxed": -1.07}, {"member": "cell 6, site 102 (In2GaZn)", "r²SCAN": -0.64, "HSE06": -0.78, "DD-PBE0": -1.33, "HISS": -0.99, "HSE06, relaxed": -0.8}, {"member": "cell 6, site 84 (InGa2Zn)", "r²SCAN": -0.72, "HSE06": -0.92, "DD-PBE0": -1.52, "HISS": -1.22, "HSE06, relaxed": -0.95}, {"member": "cell 7, site 130 (In2Ga)", "r²SCAN": -1.09, "HSE06": -1.32, "DD-PBE0": -1.94, "HISS": -1.67, "HSE06, relaxed": -1.35}, {"member": "cell 7, site 148 (InGaZn)", "r²SCAN": -0.79, "HSE06": -0.97, "DD-PBE0": -1.57, "HISS": -1.28, "HSE06, relaxed": -0.99}, {"member": "cell 8, site 141 (In2Ga)", "r²SCAN": -0.85, "HSE06": -1.12, "DD-PBE0": -1.8, "HISS": -1.57, "HSE06, relaxed": -1.14}, {"member": "cell 8, site 99 (In2Ga)", "note": "Its defect led to a lower form of the cell.", "r²SCAN": -0.45, "HSE06": -0.59, "DD-PBE0": -1.16, "HISS": -0.81, "HSE06, relaxed": -0.61}], "agreement": {"margin": 0.05, "all methods": {"on_each_member's_sign": {"agree": 16, "disagree": 0}, "on_each_pair's_order": {"agree": 88, "disagree": 2, "too_close_to_tell": 30}}, "HSE06 against r²SCAN": {"on_each_member's_sign": {"agree": 16, "disagree": 0}, "on_each_pair's_order": {"agree": 95, "disagree": 0, "too_close_to_tell": 25}, "mean_difference": -0.186, "mean_absolute_difference_as_percent_of_the_mean_size": 24.3, "mean_absolute_difference_in_changes_between_members_as_percent_of_their_mean_size": 17.3}, "DD-PBE0 against r²SCAN": {"on_each_member's_sign": {"agree": 16, "disagree": 0}, "on_each_pair's_order": {"agree": 92, "disagree": 1, "too_close_to_tell": 27}, "mean_difference": -0.811, "mean_absolute_difference_as_percent_of_the_mean_size": 105.9, "mean_absolute_difference_in_changes_between_members_as_percent_of_their_mean_size": 32.9}, "HISS against r²SCAN": {"on_each_member's_sign": {"agree": 16, "disagree": 0}, "on_each_pair's_order": {"agree": 90, "disagree": 2, "too_close_to_tell": 28}, "mean_difference": -0.524, "mean_absolute_difference_as_percent_of_the_mean_size": 68.5, "mean_absolute_difference_in_changes_between_members_as_percent_of_their_mean_size": 47.7}, "HSE06, relaxed against r²SCAN": {"on_each_member's_sign": {"agree": 16, "disagree": 0}, "on_each_pair's_order": {"agree": 95, "disagree": 0, "too_close_to_tell": 25}, "mean_difference": -0.214, "mean_absolute_difference_as_percent_of_the_mean_size": 27.9, "mean_absolute_difference_in_changes_between_members_as_percent_of_their_mean_size": 18.4}}}, {"quantity": "the level (+1/0) from the conduction edge, in eV", "methods_and_checks": ["Plane-wave PAW DFT in our DFT code, in periodic amorphous cells of about 72 metal atoms that a learned potential quenched and r²SCAN relaxed. r²SCAN found the structures, and the hybrids are single points there. DD-PBE0 has 1/ε∞ of exact exchange, and HISS is a double range-separated hybrid. Each site is an O that was chosen at random, apart from its cell's others. \"HSE06, relaxed\" is no single point, but has each structure converged again in HSE06. At each charge DFT relaxed starting structures about the site. Where a first round of those gave a form of the wanted sort, with an even number of electrons, a learned potential proposed more. The lowest form of that sort was taken, which needn't be the lowest in the cell. Where hops were searched, it then settled, step by step, into any lower minimum that it reaches with its charge kept, either over less than 0.2 eV or, if that minimum is no hop away, by a way no higher than its lowest hop. The film wasn't annealed about it. At −1 it's the ion N³⁻ at the chosen O's site, or within 2.5 Å of it. At 0 that N has one hole, and at +1 it's bonded to a neighbouring O, wherever the two then lie. A lone N with two holes, or one that is bonded to several O, wasn't searched. A single hole counts as trapped if two atoms have at least 0.45 of its spin in r²SCAN, by Hirshfeld's moments. r²SCAN tends to spread a hole, and to distort the film too little about it. It may find none where a hybrid would, and the hybrids' single points may bind one too weakly. That, or a missed form, would make the correlation energy U too low. A formation energy has the Fermi level at the same method's conduction edge, counts N from ½N₂ and O from ½O₂ at rest, and has Kumagai and Oba's correction for a charge's images. A level (q/q′) is the Fermi level at which those charges' lowest forms tie. Unless they say otherwise, levels are counted from the same method's conduction edge in the perfect cell, with its atoms at rest, so a positive one is in the band. The valence edge is that cell's highest filled level, and a level under it means that the holes would rather be in the band. Two charges' forms may lie at different places, and what is calculated from both then includes the energy of that move. A site that has no such form, as one that traps nothing, has no value. At 30 sites of ten such defects in three compositions, r²SCAN's search was repeated with up to twice the starts and other random shakes. Of their 55 forms, 51 kept their energy within 0.05 eV. The other four differed by 0.3 to 0.5 eV (20 to 35% of r²SCAN's mean gap), two each way, so a search can miss a lower form. In cells four times as large, relaxed again in r²SCAN at the lower cutoff and with no new search, 55 formation energies moved by 0.13 eV, and 39 levels by 0.12 (root mean squares; both about 9% of that gap). Those of charged added O, of two holes and of two trapped electrons moved by up to 0.5. At the same structures, 16 r²SCAN levels differed in VASP by 0.04 eV, and 47 formation energies by 0.08 (root mean squares; 3 and 6% of that gap). From each method's conduction edge, 27 two-electron levels of added O, and of N, F or Cl in an O's place, lay on average 0.60 eV higher in r²SCAN than in the RPA with G₀W₀'s edge, and 0.42 higher in HSE06 (20 and 14% of G₀W₀'s gap). DD-PBE0's and HISS's differed from the RPA's by 2 and 4% of it (root mean squares). No energy or level of this defect in an amorphous film was compared with a measurement, so those and their trends with composition are unchecked. In crystals, the enthalpies of making Zn₃N₂, GaN and InN from their metals' oxides and N₂, with O₂ given off, were compared with measured ones, at 298 K and with r²SCAN's harmonic modes. HSE06's were 8% too low (0.39 eV for each N; a root mean square), which misses our bar of 0.2 eV, DD-PBE0's 8%, r²SCAN's 6% and HISS's 3%. HSE06's changes between metals were off by 22% of the measured changes, within our bar of 50%. In crystalline ZnO, the (0/−1) level's depth under the conduction edge was compared with a measured optical threshold. HSE06's was 45% too shallow (0.95 eV), which misses our bar of 0.3 eV, r²SCAN's 72%, DD-PBE0's 30% and HISS's 27%, though a threshold can overstate a level's depth. There HSE06 puts most of the neutral form's hole on N, as is observed. The level's change between oxides is unchecked. HSE06's gap of amorphous InGaZnO₄ is 21% under measured ones, and DD-PBE0's and HISS's are 8 to 9% over."], "members": [{"member": "cell 1, site 143 (In3)", "r²SCAN": -0.88, "HSE06": -1.04, "DD-PBE0": -1.76, "HISS": -1.59, "HSE06, relaxed": -1.07}, {"member": "cell 1, site 149 (In2Ga)", "r²SCAN": -1.43, "HSE06": -1.59, "DD-PBE0": -2.31, "HISS": -2.12, "HSE06, relaxed": -1.63}, {"member": "cell 2, site 127 (InGa2)", "r²SCAN": -0.65, "HSE06": -0.66, "DD-PBE0": -1.4, "HISS": -1.18, "HSE06, relaxed": -0.69}, {"member": "cell 2, site 135 (GaZn2)", "r²SCAN": -1.39, "HSE06": -1.43, "DD-PBE0": -2.09, "HISS": -1.91, "HSE06, relaxed": -1.45}, {"member": "cell 3, site 119 (InZn3)", "note": "Its charges' forms lie 2.4 Å apart.", "r²SCAN": -0.68, "HSE06": -0.68, "DD-PBE0": -1.41, "HISS": -1.19, "HSE06, relaxed": -0.71}, {"member": "cell 3, site 133 (Ga2Zn)", "note": "Its charges' forms lie 2.1 Å apart.", "r²SCAN": -1.29, "HSE06": -1.44, "DD-PBE0": -2.16, "HISS": -2.03, "HSE06, relaxed": -1.48}, {"member": "cell 4, site 166 (GaZn3)", "r²SCAN": -1.55, "HSE06": -1.44, "DD-PBE0": -2.09, "HISS": -1.84, "HSE06, relaxed": -1.51}, {"member": "cell 4, site 97 (In2Zn)", "r²SCAN": -1.03, "HSE06": -1.06, "DD-PBE0": -1.79, "HISS": -1.6, "HSE06, relaxed": -1.09}, {"member": "cell 5, site 150 (In2Ga)", "r²SCAN": -0.77, "HSE06": -0.93, "DD-PBE0": -1.72, "HISS": -1.54, "HSE06, relaxed": -0.94}, {"member": "cell 5, site 161 (In2Ga)", "r²SCAN": -1.52, "HSE06": -1.66, "DD-PBE0": -2.48, "HISS": -2.35, "HSE06, relaxed": -1.69}, {"member": "cell 6, site 102 (In2GaZn)", "r²SCAN": -0.43, "HSE06": -0.42, "DD-PBE0": -1.06, "HISS": -0.79, "HSE06, relaxed": -0.44}, {"member": "cell 6, site 84 (InGa2Zn)", "r²SCAN": -0.74, "HSE06": -0.86, "DD-PBE0": -1.51, "HISS": -1.34, "HSE06, relaxed": -0.89}, {"member": "cell 7, site 130 (In2Ga)", "r²SCAN": -1.64, "HSE06": -1.84, "DD-PBE0": -2.6, "HISS": -2.44, "HSE06, relaxed": -1.87}, {"member": "cell 7, site 148 (InGaZn)", "r²SCAN": -1.35, "HSE06": -1.41, "DD-PBE0": -2.1, "HISS": -1.92, "HSE06, relaxed": -1.43}, {"member": "cell 8, site 141 (In2Ga)", "r²SCAN": -1.43, "HSE06": -1.7, "DD-PBE0": -2.51, "HISS": -2.4, "HSE06, relaxed": -1.71}, {"member": "cell 8, site 99 (In2Ga)", "note": "Its defect led to a lower form of the cell.", "r²SCAN": -0.55, "HSE06": -0.48, "DD-PBE0": -1.01, "HISS": -0.63, "HSE06, relaxed": -0.5}], "agreement": {"margin": 0.05, "all methods": {"on_each_member's_sign": {"agree": 16, "disagree": 0}, "on_each_pair's_order": {"agree": 101, "disagree": 8, "too_close_to_tell": 11}}, "HSE06 against r²SCAN": {"on_each_member's_sign": {"agree": 16, "disagree": 0}, "on_each_pair's_order": {"agree": 104, "disagree": 2, "too_close_to_tell": 14}, "mean_difference": -0.0819, "mean_absolute_difference_as_percent_of_the_mean_size": 9.8, "mean_absolute_difference_in_changes_between_members_as_percent_of_their_mean_size": 25.5}, "DD-PBE0 against r²SCAN": {"on_each_member's_sign": {"agree": 16, "disagree": 0}, "on_each_pair's_order": {"agree": 102, "disagree": 5, "too_close_to_tell": 13}, "mean_difference": -0.792, "mean_absolute_difference_as_percent_of_the_mean_size": 73.1, "mean_absolute_difference_in_changes_between_members_as_percent_of_their_mean_size": 39.8}, "HISS against r²SCAN": {"on_each_member's_sign": {"agree": 16, "disagree": 0}, "on_each_pair's_order": {"agree": 101, "disagree": 8, "too_close_to_tell": 11}, "mean_difference": -0.596, "mean_absolute_difference_as_percent_of_the_mean_size": 55.0, "mean_absolute_difference_in_changes_between_members_as_percent_of_their_mean_size": 53.2}, "HSE06, relaxed against r²SCAN": {"on_each_member's_sign": {"agree": 16, "disagree": 0}, "on_each_pair's_order": {"agree": 106, "disagree": 2, "too_close_to_tell": 12}, "mean_difference": -0.111, "mean_absolute_difference_as_percent_of_the_mean_size": 11.3, "mean_absolute_difference_in_changes_between_members_as_percent_of_their_mean_size": 24.5}}}, {"quantity": "the level (0/−1) from the conduction edge, in eV", "methods_and_checks": ["Plane-wave PAW DFT in our DFT code, in periodic amorphous cells of about 72 metal atoms that a learned potential quenched and r²SCAN relaxed. r²SCAN found the structures, and the hybrids are single points there. DD-PBE0 has 1/ε∞ of exact exchange, and HISS is a double range-separated hybrid. Each site is an O that was chosen at random, apart from its cell's others. \"HSE06, relaxed\" is no single point, but has each structure converged again in HSE06. At each charge DFT relaxed starting structures about the site. Where a first round of those gave a form of the wanted sort, with an even number of electrons, a learned potential proposed more. The lowest form of that sort was taken, which needn't be the lowest in the cell. Where hops were searched, it then settled, step by step, into any lower minimum that it reaches with its charge kept, either over less than 0.2 eV or, if that minimum is no hop away, by a way no higher than its lowest hop. The film wasn't annealed about it. At −1 it's the ion N³⁻ at the chosen O's site, or within 2.5 Å of it. At 0 that N has one hole, and at +1 it's bonded to a neighbouring O, wherever the two then lie. A lone N with two holes, or one that is bonded to several O, wasn't searched. A single hole counts as trapped if two atoms have at least 0.45 of its spin in r²SCAN, by Hirshfeld's moments. r²SCAN tends to spread a hole, and to distort the film too little about it. It may find none where a hybrid would, and the hybrids' single points may bind one too weakly. That, or a missed form, would make the correlation energy U too low. A formation energy has the Fermi level at the same method's conduction edge, counts N from ½N₂ and O from ½O₂ at rest, and has Kumagai and Oba's correction for a charge's images. A level (q/q′) is the Fermi level at which those charges' lowest forms tie. Unless they say otherwise, levels are counted from the same method's conduction edge in the perfect cell, with its atoms at rest, so a positive one is in the band. The valence edge is that cell's highest filled level, and a level under it means that the holes would rather be in the band. Two charges' forms may lie at different places, and what is calculated from both then includes the energy of that move. A site that has no such form, as one that traps nothing, has no value. At 30 sites of ten such defects in three compositions, r²SCAN's search was repeated with up to twice the starts and other random shakes. Of their 55 forms, 51 kept their energy within 0.05 eV. The other four differed by 0.3 to 0.5 eV (20 to 35% of r²SCAN's mean gap), two each way, so a search can miss a lower form. In cells four times as large, relaxed again in r²SCAN at the lower cutoff and with no new search, 55 formation energies moved by 0.13 eV, and 39 levels by 0.12 (root mean squares; both about 9% of that gap). Those of charged added O, of two holes and of two trapped electrons moved by up to 0.5. At the same structures, 16 r²SCAN levels differed in VASP by 0.04 eV, and 47 formation energies by 0.08 (root mean squares; 3 and 6% of that gap). From each method's conduction edge, 27 two-electron levels of added O, and of N, F or Cl in an O's place, lay on average 0.60 eV higher in r²SCAN than in the RPA with G₀W₀'s edge, and 0.42 higher in HSE06 (20 and 14% of G₀W₀'s gap). DD-PBE0's and HISS's differed from the RPA's by 2 and 4% of it (root mean squares). No energy or level of this defect in an amorphous film was compared with a measurement, so those and their trends with composition are unchecked. In crystals, the enthalpies of making Zn₃N₂, GaN and InN from their metals' oxides and N₂, with O₂ given off, were compared with measured ones, at 298 K and with r²SCAN's harmonic modes. HSE06's were 8% too low (0.39 eV for each N; a root mean square), which misses our bar of 0.2 eV, DD-PBE0's 8%, r²SCAN's 6% and HISS's 3%. HSE06's changes between metals were off by 22% of the measured changes, within our bar of 50%. In crystalline ZnO, the (0/−1) level's depth under the conduction edge was compared with a measured optical threshold. HSE06's was 45% too shallow (0.95 eV), which misses our bar of 0.3 eV, r²SCAN's 72%, DD-PBE0's 30% and HISS's 27%, though a threshold can overstate a level's depth. There HSE06 puts most of the neutral form's hole on N, as is observed. The level's change between oxides is unchecked. HSE06's gap of amorphous InGaZnO₄ is 21% under measured ones, and DD-PBE0's and HISS's are 8 to 9% over."], "members": [{"member": "cell 1, site 143 (In3)", "r²SCAN": -0.45, "HSE06": -0.67, "DD-PBE0": -1.13, "HISS": -0.68, "HSE06, relaxed": -0.7}, {"member": "cell 1, site 149 (In2Ga)", "r²SCAN": -0.68, "HSE06": -0.88, "DD-PBE0": -1.38, "HISS": -0.98, "HSE06, relaxed": -0.92}, {"member": "cell 2, site 127 (InGa2)", "r²SCAN": -0.96, "HSE06": -1.26, "DD-PBE0": -1.85, "HISS": -1.49, "HSE06, relaxed": -1.29}, {"member": "cell 2, site 135 (GaZn2)", "r²SCAN": -0.28, "HSE06": -0.54, "DD-PBE0": -1.08, "HISS": -0.7, "HSE06, relaxed": -0.56}, {"member": "cell 3, site 119 (InZn3)", "r²SCAN": -0.41, "HSE06": -0.83, "DD-PBE0": -1.46, "HISS": -1.18, "HSE06, relaxed": -0.87}, {"member": "cell 3, site 133 (Ga2Zn)", "note": "One of its forms is shallow in r²SCAN.", "r²SCAN": -0.07, "HSE06": -0.33, "DD-PBE0": -0.84, "HISS": -0.48, "HSE06, relaxed": -0.37}, {"member": "cell 4, site 166 (GaZn3)", "r²SCAN": -0.63, "HSE06": -1.09, "DD-PBE0": -1.76, "HISS": -1.46, "HSE06, relaxed": -1.08}, {"member": "cell 4, site 97 (In2Zn)", "r²SCAN": -0.39, "HSE06": -0.66, "DD-PBE0": -1.2, "HISS": -0.83, "HSE06, relaxed": -0.69}, {"member": "cell 5, site 150 (In2Ga)", "r²SCAN": -0.2, "HSE06": -0.4, "DD-PBE0": -0.93, "HISS": -0.52, "HSE06, relaxed": -0.46}, {"member": "cell 5, site 161 (In2Ga)", "r²SCAN": -0.17, "HSE06": -0.42, "DD-PBE0": -0.94, "HISS": -0.55, "HSE06, relaxed": -0.45}, {"member": "cell 6, site 102 (In2GaZn)", "r²SCAN": -0.85, "HSE06": -1.13, "DD-PBE0": -1.61, "HISS": -1.2, "HSE06, relaxed": -1.15}, {"member": "cell 6, site 84 (InGa2Zn)", "r²SCAN": -0.71, "HSE06": -0.98, "DD-PBE0": -1.53, "HISS": -1.1, "HSE06, relaxed": -1.01}, {"member": "cell 7, site 130 (In2Ga)", "r²SCAN": -0.53, "HSE06": -0.79, "DD-PBE0": -1.28, "HISS": -0.9, "HSE06, relaxed": -0.83}, {"member": "cell 7, site 148 (InGaZn)", "r²SCAN": -0.23, "HSE06": -0.52, "DD-PBE0": -1.05, "HISS": -0.64, "HSE06, relaxed": -0.55}, {"member": "cell 8, site 141 (In2Ga)", "r²SCAN": -0.27, "HSE06": -0.54, "DD-PBE0": -1.09, "HISS": -0.73, "HSE06, relaxed": -0.58}, {"member": "cell 8, site 99 (In2Ga)", "note": "Its defect led to a lower form of the cell.", "r²SCAN": -0.34, "HSE06": -0.7, "DD-PBE0": -1.31, "HISS": -1.0, "HSE06, relaxed": -0.73}], "agreement": {"margin": 0.05, "all methods": {"on_each_member's_sign": {"agree": 16, "disagree": 0}, "on_each_pair's_order": {"agree": 95, "disagree": 8, "too_close_to_tell": 17}}, "HSE06 against r²SCAN": {"on_each_member's_sign": {"agree": 16, "disagree": 0}, "on_each_pair's_order": {"agree": 104, "disagree": 1, "too_close_to_tell": 15}, "mean_difference": -0.286, "mean_absolute_difference_as_percent_of_the_mean_size": 63.7, "mean_absolute_difference_in_changes_between_members_as_percent_of_their_mean_size": 25.3}, "DD-PBE0 against r²SCAN": {"on_each_member's_sign": {"agree": 16, "disagree": 0}, "on_each_pair's_order": {"agree": 101, "disagree": 6, "too_close_to_tell": 13}, "mean_difference": -0.829, "mean_absolute_difference_as_percent_of_the_mean_size": 185.1, "mean_absolute_difference_in_changes_between_members_as_percent_of_their_mean_size": 44.6}, "HISS against r²SCAN": {"on_each_member's_sign": {"agree": 16, "disagree": 0}, "on_each_pair's_order": {"agree": 95, "disagree": 8, "too_close_to_tell": 17}, "mean_difference": -0.454, "mean_absolute_difference_as_percent_of_the_mean_size": 101.4, "mean_absolute_difference_in_changes_between_members_as_percent_of_their_mean_size": 59.7}, "HSE06, relaxed against r²SCAN": {"on_each_member's_sign": {"agree": 16, "disagree": 0}, "on_each_pair's_order": {"agree": 105, "disagree": 1, "too_close_to_tell": 14}, "mean_difference": -0.317, "mean_absolute_difference_as_percent_of_the_mean_size": 70.7, "mean_absolute_difference_in_changes_between_members_as_percent_of_their_mean_size": 22.5}}}, {"quantity": "the level (+1/−1) over the valence edge, in eV", "methods_and_checks": ["Plane-wave PAW DFT in our DFT code, in periodic amorphous cells of about 72 metal atoms that a learned potential quenched and r²SCAN relaxed. r²SCAN found the structures, and the hybrids are single points there. DD-PBE0 has 1/ε∞ of exact exchange, and HISS is a double range-separated hybrid. Each site is an O that was chosen at random, apart from its cell's others. \"HSE06, relaxed\" is no single point, but has each structure converged again in HSE06. At each charge DFT relaxed starting structures about the site. Where a first round of those gave a form of the wanted sort, with an even number of electrons, a learned potential proposed more. The lowest form of that sort was taken, which needn't be the lowest in the cell. Where hops were searched, it then settled, step by step, into any lower minimum that it reaches with its charge kept, either over less than 0.2 eV or, if that minimum is no hop away, by a way no higher than its lowest hop. The film wasn't annealed about it. At −1 it's the ion N³⁻ at the chosen O's site, or within 2.5 Å of it. At 0 that N has one hole, and at +1 it's bonded to a neighbouring O, wherever the two then lie. A lone N with two holes, or one that is bonded to several O, wasn't searched. A single hole counts as trapped if two atoms have at least 0.45 of its spin in r²SCAN, by Hirshfeld's moments. r²SCAN tends to spread a hole, and to distort the film too little about it. It may find none where a hybrid would, and the hybrids' single points may bind one too weakly. That, or a missed form, would make the correlation energy U too low. A formation energy has the Fermi level at the same method's conduction edge, counts N from ½N₂ and O from ½O₂ at rest, and has Kumagai and Oba's correction for a charge's images. A level (q/q′) is the Fermi level at which those charges' lowest forms tie. Unless they say otherwise, levels are counted from the same method's conduction edge in the perfect cell, with its atoms at rest, so a positive one is in the band. The valence edge is that cell's highest filled level, and a level under it means that the holes would rather be in the band. Two charges' forms may lie at different places, and what is calculated from both then includes the energy of that move. A site that has no such form, as one that traps nothing, has no value. At 30 sites of ten such defects in three compositions, r²SCAN's search was repeated with up to twice the starts and other random shakes. Of their 55 forms, 51 kept their energy within 0.05 eV. The other four differed by 0.3 to 0.5 eV (20 to 35% of r²SCAN's mean gap), two each way, so a search can miss a lower form. In cells four times as large, relaxed again in r²SCAN at the lower cutoff and with no new search, 55 formation energies moved by 0.13 eV, and 39 levels by 0.12 (root mean squares; both about 9% of that gap). Those of charged added O, of two holes and of two trapped electrons moved by up to 0.5. At the same structures, 16 r²SCAN levels differed in VASP by 0.04 eV, and 47 formation energies by 0.08 (root mean squares; 3 and 6% of that gap). From each method's conduction edge, 27 two-electron levels of added O, and of N, F or Cl in an O's place, lay on average 0.60 eV higher in r²SCAN than in the RPA with G₀W₀'s edge, and 0.42 higher in HSE06 (20 and 14% of G₀W₀'s gap). DD-PBE0's and HISS's differed from the RPA's by 2 and 4% of it (root mean squares). No energy or level of this defect in an amorphous film was compared with a measurement, so those and their trends with composition are unchecked. In crystals, the enthalpies of making Zn₃N₂, GaN and InN from their metals' oxides and N₂, with O₂ given off, were compared with measured ones, at 298 K and with r²SCAN's harmonic modes. HSE06's were 8% too low (0.39 eV for each N; a root mean square), which misses our bar of 0.2 eV, DD-PBE0's 8%, r²SCAN's 6% and HISS's 3%. HSE06's changes between metals were off by 22% of the measured changes, within our bar of 50%. In crystalline ZnO, the (0/−1) level's depth under the conduction edge was compared with a measured optical threshold. HSE06's was 45% too shallow (0.95 eV), which misses our bar of 0.3 eV, r²SCAN's 72%, DD-PBE0's 30% and HISS's 27%, though a threshold can overstate a level's depth. There HSE06 puts most of the neutral form's hole on N, as is observed. The level's change between oxides is unchecked. HSE06's gap of amorphous InGaZnO₄ is 21% under measured ones, and DD-PBE0's and HISS's are 8 to 9% over."], "members": [{"member": "cell 1, site 143 (In3)", "note": "Its charges' forms lie 2.2 Å apart.", "r²SCAN": 0.95, "HSE06": 1.9, "DD-PBE0": 2.87, "HISS": 2.51, "HSE06, relaxed": 1.93}, {"member": "cell 1, site 149 (In2Ga)", "r²SCAN": 0.56, "HSE06": 1.52, "DD-PBE0": 2.47, "HISS": 2.09, "HSE06, relaxed": 1.54}, {"member": "cell 2, site 127 (InGa2)", "r²SCAN": 0.78, "HSE06": 1.75, "DD-PBE0": 2.63, "HISS": 2.26, "HSE06, relaxed": 1.73}, {"member": "cell 2, site 135 (GaZn2)", "r²SCAN": 0.75, "HSE06": 1.72, "DD-PBE0": 2.67, "HISS": 2.29, "HSE06, relaxed": 1.71}, {"member": "cell 3, site 119 (InZn3)", "note": "Its charges' forms lie 2.3 Å apart.", "r²SCAN": 0.96, "HSE06": 1.85, "DD-PBE0": 2.7, "HISS": 2.27, "HSE06, relaxed": 1.85}, {"member": "cell 3, site 133 (Ga2Zn)", "note": "Its charges' forms lie 2.1 Å apart. One of its forms is shallow in r²SCAN.", "r²SCAN": 0.82, "HSE06": 1.72, "DD-PBE0": 2.64, "HISS": 2.21, "HSE06, relaxed": 1.71}, {"member": "cell 4, site 166 (GaZn3)", "r²SCAN": -0.01, "HSE06": 0.97, "DD-PBE0": 1.85, "HISS": 1.39, "HSE06, relaxed": 1.01}, {"member": "cell 4, site 97 (In2Zn)", "r²SCAN": 0.37, "HSE06": 1.38, "DD-PBE0": 2.29, "HISS": 1.83, "HSE06, relaxed": 1.42}, {"member": "cell 5, site 150 (In2Ga)", "note": "Its charges' forms lie 2.2 Å apart.", "r²SCAN": 1.11, "HSE06": 2.05, "DD-PBE0": 2.94, "HISS": 2.58, "HSE06, relaxed": 2.07}, {"member": "cell 5, site 161 (In2Ga)", "r²SCAN": 0.76, "HSE06": 1.67, "DD-PBE0": 2.56, "HISS": 2.16, "HSE06, relaxed": 1.69}, {"member": "cell 6, site 102 (In2GaZn)", "r²SCAN": 0.8, "HSE06": 1.79, "DD-PBE0": 2.76, "HISS": 2.41, "HSE06, relaxed": 1.84}, {"member": "cell 6, site 84 (InGa2Zn)", "r²SCAN": 0.72, "HSE06": 1.65, "DD-PBE0": 2.58, "HISS": 2.18, "HSE06, relaxed": 1.69}, {"member": "cell 7, site 130 (In2Ga)", "r²SCAN": 0.51, "HSE06": 1.37, "DD-PBE0": 2.28, "HISS": 1.88, "HSE06, relaxed": 1.41}, {"member": "cell 7, site 148 (InGaZn)", "r²SCAN": 0.81, "HSE06": 1.73, "DD-PBE0": 2.65, "HISS": 2.27, "HSE06, relaxed": 1.77}, {"member": "cell 8, site 141 (In2Ga)", "r²SCAN": 0.63, "HSE06": 1.46, "DD-PBE0": 2.32, "HISS": 1.89, "HSE06, relaxed": 1.48}, {"member": "cell 8, site 99 (In2Ga)", "note": "Its defect led to a lower form of the cell.", "r²SCAN": 0.91, "HSE06": 1.93, "DD-PBE0": 2.92, "HISS": 2.56, "HSE06, relaxed": 1.94}], "agreement": {"margin": 0.05, "all methods": {"on_each_member's_sign": {"agree": 15, "disagree": 0, "too_close_to_tell": 1}, "on_each_pair's_order": {"agree": 88, "disagree": 3, "too_close_to_tell": 29}}, "HSE06 against r²SCAN": {"on_each_member's_sign": {"agree": 15, "disagree": 0, "too_close_to_tell": 1}, "on_each_pair's_order": {"agree": 97, "disagree": 1, "too_close_to_tell": 22}, "mean_difference": 0.939, "mean_absolute_difference_as_percent_of_the_mean_size": 131.3, "mean_absolute_difference_in_changes_between_members_as_percent_of_their_mean_size": 21.5}, "DD-PBE0 against r²SCAN": {"on_each_member's_sign": {"agree": 15, "disagree": 0, "too_close_to_tell": 1}, "on_each_pair's_order": {"agree": 91, "disagree": 2, "too_close_to_tell": 27}, "mean_difference": 1.86, "mean_absolute_difference_as_percent_of_the_mean_size": 259.4, "mean_absolute_difference_in_changes_between_members_as_percent_of_their_mean_size": 33.6}, "HISS against r²SCAN": {"on_each_member's_sign": {"agree": 15, "disagree": 0, "too_close_to_tell": 1}, "on_each_pair's_order": {"agree": 90, "disagree": 3, "too_close_to_tell": 27}, "mean_difference": 1.46, "mean_absolute_difference_as_percent_of_the_mean_size": 203.9, "mean_absolute_difference_in_changes_between_members_as_percent_of_their_mean_size": 42.2}, "HSE06, relaxed against r²SCAN": {"on_each_member's_sign": {"agree": 15, "disagree": 0, "too_close_to_tell": 1}, "on_each_pair's_order": {"agree": 95, "disagree": 1, "too_close_to_tell": 24}, "mean_difference": 0.96, "mean_absolute_difference_as_percent_of_the_mean_size": 134.1, "mean_absolute_difference_in_changes_between_members_as_percent_of_their_mean_size": 23.5}}}, {"quantity": "the level (+1/0) over the valence edge, in eV", "methods_and_checks": ["Plane-wave PAW DFT in our DFT code, in periodic amorphous cells of about 72 metal atoms that a learned potential quenched and r²SCAN relaxed. r²SCAN found the structures, and the hybrids are single points there. DD-PBE0 has 1/ε∞ of exact exchange, and HISS is a double range-separated hybrid. Each site is an O that was chosen at random, apart from its cell's others. \"HSE06, relaxed\" is no single point, but has each structure converged again in HSE06. At each charge DFT relaxed starting structures about the site. Where a first round of those gave a form of the wanted sort, with an even number of electrons, a learned potential proposed more. The lowest form of that sort was taken, which needn't be the lowest in the cell. Where hops were searched, it then settled, step by step, into any lower minimum that it reaches with its charge kept, either over less than 0.2 eV or, if that minimum is no hop away, by a way no higher than its lowest hop. The film wasn't annealed about it. At −1 it's the ion N³⁻ at the chosen O's site, or within 2.5 Å of it. At 0 that N has one hole, and at +1 it's bonded to a neighbouring O, wherever the two then lie. A lone N with two holes, or one that is bonded to several O, wasn't searched. A single hole counts as trapped if two atoms have at least 0.45 of its spin in r²SCAN, by Hirshfeld's moments. r²SCAN tends to spread a hole, and to distort the film too little about it. It may find none where a hybrid would, and the hybrids' single points may bind one too weakly. That, or a missed form, would make the correlation energy U too low. A formation energy has the Fermi level at the same method's conduction edge, counts N from ½N₂ and O from ½O₂ at rest, and has Kumagai and Oba's correction for a charge's images. A level (q/q′) is the Fermi level at which those charges' lowest forms tie. Unless they say otherwise, levels are counted from the same method's conduction edge in the perfect cell, with its atoms at rest, so a positive one is in the band. The valence edge is that cell's highest filled level, and a level under it means that the holes would rather be in the band. Two charges' forms may lie at different places, and what is calculated from both then includes the energy of that move. A site that has no such form, as one that traps nothing, has no value. At 30 sites of ten such defects in three compositions, r²SCAN's search was repeated with up to twice the starts and other random shakes. Of their 55 forms, 51 kept their energy within 0.05 eV. The other four differed by 0.3 to 0.5 eV (20 to 35% of r²SCAN's mean gap), two each way, so a search can miss a lower form. In cells four times as large, relaxed again in r²SCAN at the lower cutoff and with no new search, 55 formation energies moved by 0.13 eV, and 39 levels by 0.12 (root mean squares; both about 9% of that gap). Those of charged added O, of two holes and of two trapped electrons moved by up to 0.5. At the same structures, 16 r²SCAN levels differed in VASP by 0.04 eV, and 47 formation energies by 0.08 (root mean squares; 3 and 6% of that gap). From each method's conduction edge, 27 two-electron levels of added O, and of N, F or Cl in an O's place, lay on average 0.60 eV higher in r²SCAN than in the RPA with G₀W₀'s edge, and 0.42 higher in HSE06 (20 and 14% of G₀W₀'s gap). DD-PBE0's and HISS's differed from the RPA's by 2 and 4% of it (root mean squares). No energy or level of this defect in an amorphous film was compared with a measurement, so those and their trends with composition are unchecked. In crystals, the enthalpies of making Zn₃N₂, GaN and InN from their metals' oxides and N₂, with O₂ given off, were compared with measured ones, at 298 K and with r²SCAN's harmonic modes. HSE06's were 8% too low (0.39 eV for each N; a root mean square), which misses our bar of 0.2 eV, DD-PBE0's 8%, r²SCAN's 6% and HISS's 3%. HSE06's changes between metals were off by 22% of the measured changes, within our bar of 50%. In crystalline ZnO, the (0/−1) level's depth under the conduction edge was compared with a measured optical threshold. HSE06's was 45% too shallow (0.95 eV), which misses our bar of 0.3 eV, r²SCAN's 72%, DD-PBE0's 30% and HISS's 27%, though a threshold can overstate a level's depth. There HSE06 puts most of the neutral form's hole on N, as is observed. The level's change between oxides is unchecked. HSE06's gap of amorphous InGaZnO₄ is 21% under measured ones, and DD-PBE0's and HISS's are 8 to 9% over."], "members": [{"member": "cell 1, site 143 (In3)", "r²SCAN": 0.73, "HSE06": 1.72, "DD-PBE0": 2.55, "HISS": 2.06, "HSE06, relaxed": 1.75}, {"member": "cell 1, site 149 (In2Ga)", "r²SCAN": 0.18, "HSE06": 1.17, "DD-PBE0": 2.01, "HISS": 1.52, "HSE06, relaxed": 1.19}, {"member": "cell 2, site 127 (InGa2)", "r²SCAN": 0.93, "HSE06": 2.04, "DD-PBE0": 2.86, "HISS": 2.42, "HSE06, relaxed": 2.03}, {"member": "cell 2, site 135 (GaZn2)", "r²SCAN": 0.2, "HSE06": 1.27, "DD-PBE0": 2.16, "HISS": 1.69, "HSE06, relaxed": 1.27}, {"member": "cell 3, site 119 (InZn3)", "note": "Its charges' forms lie 2.4 Å apart.", "r²SCAN": 0.82, "HSE06": 1.93, "DD-PBE0": 2.73, "HISS": 2.27, "HSE06, relaxed": 1.93}, {"member": "cell 3, site 133 (Ga2Zn)", "note": "Its charges' forms lie 2.1 Å apart.", "r²SCAN": 0.21, "HSE06": 1.16, "DD-PBE0": 1.98, "HISS": 1.43, "HSE06, relaxed": 1.16}, {"member": "cell 4, site 166 (GaZn3)", "r²SCAN": -0.47, "HSE06": 0.8, "DD-PBE0": 1.69, "HISS": 1.2, "HSE06, relaxed": 0.79}, {"member": "cell 4, site 97 (In2Zn)", "r²SCAN": 0.05, "HSE06": 1.18, "DD-PBE0": 1.99, "HISS": 1.44, "HSE06, relaxed": 1.22}, {"member": "cell 5, site 150 (In2Ga)", "r²SCAN": 0.83, "HSE06": 1.79, "DD-PBE0": 2.55, "HISS": 2.07, "HSE06, relaxed": 1.83}, {"member": "cell 5, site 161 (In2Ga)", "r²SCAN": 0.08, "HSE06": 1.06, "DD-PBE0": 1.79, "HISS": 1.26, "HSE06, relaxed": 1.08}, {"member": "cell 6, site 102 (In2GaZn)", "r²SCAN": 1.01, "HSE06": 2.15, "DD-PBE0": 3.04, "HISS": 2.62, "HSE06, relaxed": 2.19}, {"member": "cell 6, site 84 (InGa2Zn)", "r²SCAN": 0.71, "HSE06": 1.71, "DD-PBE0": 2.59, "HISS": 2.06, "HSE06, relaxed": 1.75}, {"member": "cell 7, site 130 (In2Ga)", "r²SCAN": -0.04, "HSE06": 0.85, "DD-PBE0": 1.62, "HISS": 1.11, "HSE06, relaxed": 0.89}, {"member": "cell 7, site 148 (InGaZn)", "r²SCAN": 0.25, "HSE06": 1.28, "DD-PBE0": 2.13, "HISS": 1.63, "HSE06, relaxed": 1.33}, {"member": "cell 8, site 141 (In2Ga)", "r²SCAN": 0.05, "HSE06": 0.88, "DD-PBE0": 1.61, "HISS": 1.05, "HSE06, relaxed": 0.92}, {"member": "cell 8, site 99 (In2Ga)", "note": "Its defect led to a lower form of the cell.", "r²SCAN": 0.81, "HSE06": 2.04, "DD-PBE0": 3.07, "HISS": 2.74, "HSE06, relaxed": 2.06}], "agreement": {"margin": 0.05, "all methods": {"on_each_member's_sign": {"agree": 12, "disagree": 1, "too_close_to_tell": 3}, "on_each_pair's_order": {"agree": 98, "disagree": 7, "too_close_to_tell": 15}}, "HSE06 against r²SCAN": {"on_each_member's_sign": {"agree": 12, "disagree": 1, "too_close_to_tell": 3}, "on_each_pair's_order": {"agree": 103, "disagree": 0, "too_close_to_tell": 17}, "mean_difference": 1.04, "mean_absolute_difference_as_percent_of_the_mean_size": 226.3, "mean_absolute_difference_in_changes_between_members_as_percent_of_their_mean_size": 27.5}, "DD-PBE0 against r²SCAN": {"on_each_member's_sign": {"agree": 12, "disagree": 1, "too_close_to_tell": 3}, "on_each_pair's_order": {"agree": 99, "disagree": 3, "too_close_to_tell": 18}, "mean_difference": 1.88, "mean_absolute_difference_as_percent_of_the_mean_size": 407.3, "mean_absolute_difference_in_changes_between_members_as_percent_of_their_mean_size": 41.3}, "HISS against r²SCAN": {"on_each_member's_sign": {"agree": 12, "disagree": 1, "too_close_to_tell": 3}, "on_each_pair's_order": {"agree": 100, "disagree": 5, "too_close_to_tell": 15}, "mean_difference": 1.39, "mean_absolute_difference_as_percent_of_the_mean_size": 301.5, "mean_absolute_difference_in_changes_between_members_as_percent_of_their_mean_size": 50.9}, "HSE06, relaxed against r²SCAN": {"on_each_member's_sign": {"agree": 12, "disagree": 1, "too_close_to_tell": 3}, "on_each_pair's_order": {"agree": 103, "disagree": 1, "too_close_to_tell": 16}, "mean_difference": 1.06, "mean_absolute_difference_as_percent_of_the_mean_size": 231.2, "mean_absolute_difference_in_changes_between_members_as_percent_of_their_mean_size": 25.9}}}, {"quantity": "the level (0/−1) over the valence edge, in eV", "methods_and_checks": ["Plane-wave PAW DFT in our DFT code, in periodic amorphous cells of about 72 metal atoms that a learned potential quenched and r²SCAN relaxed. r²SCAN found the structures, and the hybrids are single points there. DD-PBE0 has 1/ε∞ of exact exchange, and HISS is a double range-separated hybrid. Each site is an O that was chosen at random, apart from its cell's others. \"HSE06, relaxed\" is no single point, but has each structure converged again in HSE06. At each charge DFT relaxed starting structures about the site. Where a first round of those gave a form of the wanted sort, with an even number of electrons, a learned potential proposed more. The lowest form of that sort was taken, which needn't be the lowest in the cell. Where hops were searched, it then settled, step by step, into any lower minimum that it reaches with its charge kept, either over less than 0.2 eV or, if that minimum is no hop away, by a way no higher than its lowest hop. The film wasn't annealed about it. At −1 it's the ion N³⁻ at the chosen O's site, or within 2.5 Å of it. At 0 that N has one hole, and at +1 it's bonded to a neighbouring O, wherever the two then lie. A lone N with two holes, or one that is bonded to several O, wasn't searched. A single hole counts as trapped if two atoms have at least 0.45 of its spin in r²SCAN, by Hirshfeld's moments. r²SCAN tends to spread a hole, and to distort the film too little about it. It may find none where a hybrid would, and the hybrids' single points may bind one too weakly. That, or a missed form, would make the correlation energy U too low. A formation energy has the Fermi level at the same method's conduction edge, counts N from ½N₂ and O from ½O₂ at rest, and has Kumagai and Oba's correction for a charge's images. A level (q/q′) is the Fermi level at which those charges' lowest forms tie. Unless they say otherwise, levels are counted from the same method's conduction edge in the perfect cell, with its atoms at rest, so a positive one is in the band. The valence edge is that cell's highest filled level, and a level under it means that the holes would rather be in the band. Two charges' forms may lie at different places, and what is calculated from both then includes the energy of that move. A site that has no such form, as one that traps nothing, has no value. At 30 sites of ten such defects in three compositions, r²SCAN's search was repeated with up to twice the starts and other random shakes. Of their 55 forms, 51 kept their energy within 0.05 eV. The other four differed by 0.3 to 0.5 eV (20 to 35% of r²SCAN's mean gap), two each way, so a search can miss a lower form. In cells four times as large, relaxed again in r²SCAN at the lower cutoff and with no new search, 55 formation energies moved by 0.13 eV, and 39 levels by 0.12 (root mean squares; both about 9% of that gap). Those of charged added O, of two holes and of two trapped electrons moved by up to 0.5. At the same structures, 16 r²SCAN levels differed in VASP by 0.04 eV, and 47 formation energies by 0.08 (root mean squares; 3 and 6% of that gap). From each method's conduction edge, 27 two-electron levels of added O, and of N, F or Cl in an O's place, lay on average 0.60 eV higher in r²SCAN than in the RPA with G₀W₀'s edge, and 0.42 higher in HSE06 (20 and 14% of G₀W₀'s gap). DD-PBE0's and HISS's differed from the RPA's by 2 and 4% of it (root mean squares). No energy or level of this defect in an amorphous film was compared with a measurement, so those and their trends with composition are unchecked. In crystals, the enthalpies of making Zn₃N₂, GaN and InN from their metals' oxides and N₂, with O₂ given off, were compared with measured ones, at 298 K and with r²SCAN's harmonic modes. HSE06's were 8% too low (0.39 eV for each N; a root mean square), which misses our bar of 0.2 eV, DD-PBE0's 8%, r²SCAN's 6% and HISS's 3%. HSE06's changes between metals were off by 22% of the measured changes, within our bar of 50%. In crystalline ZnO, the (0/−1) level's depth under the conduction edge was compared with a measured optical threshold. HSE06's was 45% too shallow (0.95 eV), which misses our bar of 0.3 eV, r²SCAN's 72%, DD-PBE0's 30% and HISS's 27%, though a threshold can overstate a level's depth. There HSE06 puts most of the neutral form's hole on N, as is observed. The level's change between oxides is unchecked. HSE06's gap of amorphous InGaZnO₄ is 21% under measured ones, and DD-PBE0's and HISS's are 8 to 9% over."], "members": [{"member": "cell 1, site 143 (In3)", "r²SCAN": 1.16, "HSE06": 2.09, "DD-PBE0": 3.18, "HISS": 2.96, "HSE06, relaxed": 2.11}, {"member": "cell 1, site 149 (In2Ga)", "r²SCAN": 0.93, "HSE06": 1.87, "DD-PBE0": 2.93, "HISS": 2.66, "HSE06, relaxed": 1.89}, {"member": "cell 2, site 127 (InGa2)", "r²SCAN": 0.63, "HSE06": 1.45, "DD-PBE0": 2.41, "HISS": 2.11, "HSE06, relaxed": 1.43}, {"member": "cell 2, site 135 (GaZn2)", "r²SCAN": 1.3, "HSE06": 2.17, "DD-PBE0": 3.18, "HISS": 2.89, "HSE06, relaxed": 2.16}, {"member": "cell 3, site 119 (InZn3)", "r²SCAN": 1.09, "HSE06": 1.77, "DD-PBE0": 2.68, "HISS": 2.28, "HSE06, relaxed": 1.77}, {"member": "cell 3, site 133 (Ga2Zn)", "note": "One of its forms is shallow in r²SCAN.", "r²SCAN": 1.43, "HSE06": 2.27, "DD-PBE0": 3.3, "HISS": 2.98, "HSE06, relaxed": 2.27}, {"member": "cell 4, site 166 (GaZn3)", "r²SCAN": 0.45, "HSE06": 1.15, "DD-PBE0": 2.02, "HISS": 1.58, "HSE06, relaxed": 1.23}, {"member": "cell 4, site 97 (In2Zn)", "r²SCAN": 0.69, "HSE06": 1.58, "DD-PBE0": 2.58, "HISS": 2.21, "HSE06, relaxed": 1.62}, {"member": "cell 5, site 150 (In2Ga)", "r²SCAN": 1.4, "HSE06": 2.31, "DD-PBE0": 3.34, "HISS": 3.09, "HSE06, relaxed": 2.31}, {"member": "cell 5, site 161 (In2Ga)", "r²SCAN": 1.43, "HSE06": 2.29, "DD-PBE0": 3.33, "HISS": 3.06, "HSE06, relaxed": 2.31}, {"member": "cell 6, site 102 (In2GaZn)", "r²SCAN": 0.59, "HSE06": 1.44, "DD-PBE0": 2.49, "HISS": 2.2, "HSE06, relaxed": 1.48}, {"member": "cell 6, site 84 (InGa2Zn)", "r²SCAN": 0.74, "HSE06": 1.59, "DD-PBE0": 2.57, "HISS": 2.3, "HSE06, relaxed": 1.63}, {"member": "cell 7, site 130 (In2Ga)", "r²SCAN": 1.07, "HSE06": 1.9, "DD-PBE0": 2.94, "HISS": 2.65, "HSE06, relaxed": 1.93}, {"member": "cell 7, site 148 (InGaZn)", "r²SCAN": 1.37, "HSE06": 2.17, "DD-PBE0": 3.18, "HISS": 2.91, "HSE06, relaxed": 2.21}, {"member": "cell 8, site 141 (In2Ga)", "r²SCAN": 1.21, "HSE06": 2.05, "DD-PBE0": 3.03, "HISS": 2.72, "HSE06, relaxed": 2.05}, {"member": "cell 8, site 99 (In2Ga)", "note": "Its defect led to a lower form of the cell.", "r²SCAN": 1.02, "HSE06": 1.82, "DD-PBE0": 2.77, "HISS": 2.37, "HSE06, relaxed": 1.83}], "agreement": {"margin": 0.05, "all methods": {"on_each_member's_sign": {"agree": 16, "disagree": 0}, "on_each_pair's_order": {"agree": 101, "disagree": 4, "too_close_to_tell": 15}}, "HSE06 against r²SCAN": {"on_each_member's_sign": {"agree": 16, "disagree": 0}, "on_each_pair's_order": {"agree": 106, "disagree": 1, "too_close_to_tell": 13}, "mean_difference": 0.838, "mean_absolute_difference_as_percent_of_the_mean_size": 81.2, "mean_absolute_difference_in_changes_between_members_as_percent_of_their_mean_size": 20.6}, "DD-PBE0 against r²SCAN": {"on_each_member's_sign": {"agree": 16, "disagree": 0}, "on_each_pair's_order": {"agree": 104, "disagree": 3, "too_close_to_tell": 13}, "mean_difference": 1.84, "mean_absolute_difference_as_percent_of_the_mean_size": 178.2, "mean_absolute_difference_in_changes_between_members_as_percent_of_their_mean_size": 35.6}, "HISS against r²SCAN": {"on_each_member's_sign": {"agree": 16, "disagree": 0}, "on_each_pair's_order": {"agree": 101, "disagree": 4, "too_close_to_tell": 15}, "mean_difference": 1.53, "mean_absolute_difference_as_percent_of_the_mean_size": 148.2, "mean_absolute_difference_in_changes_between_members_as_percent_of_their_mean_size": 50.8}, "HSE06, relaxed against r²SCAN": {"on_each_member's_sign": {"agree": 16, "disagree": 0}, "on_each_pair's_order": {"agree": 105, "disagree": 3, "too_close_to_tell": 12}, "mean_difference": 0.858, "mean_absolute_difference_as_percent_of_the_mean_size": 83.1, "mean_absolute_difference_in_changes_between_members_as_percent_of_their_mean_size": 20.6}}}, {"quantity": "the correlation energy U, which is the second electron's level less the first's, in eV", "methods_and_checks": ["Plane-wave PAW DFT in our DFT code, in periodic amorphous cells of about 72 metal atoms that a learned potential quenched and r²SCAN relaxed. r²SCAN found the structures, and the hybrids are single points there. DD-PBE0 has 1/ε∞ of exact exchange, and HISS is a double range-separated hybrid. Each site is an O that was chosen at random, apart from its cell's others. \"HSE06, relaxed\" is no single point, but has each structure converged again in HSE06. At each charge DFT relaxed starting structures about the site. Where a first round of those gave a form of the wanted sort, with an even number of electrons, a learned potential proposed more. The lowest form of that sort was taken, which needn't be the lowest in the cell. Where hops were searched, it then settled, step by step, into any lower minimum that it reaches with its charge kept, either over less than 0.2 eV or, if that minimum is no hop away, by a way no higher than its lowest hop. The film wasn't annealed about it. At −1 it's the ion N³⁻ at the chosen O's site, or within 2.5 Å of it. At 0 that N has one hole, and at +1 it's bonded to a neighbouring O, wherever the two then lie. A lone N with two holes, or one that is bonded to several O, wasn't searched. A single hole counts as trapped if two atoms have at least 0.45 of its spin in r²SCAN, by Hirshfeld's moments. r²SCAN tends to spread a hole, and to distort the film too little about it. It may find none where a hybrid would, and the hybrids' single points may bind one too weakly. That, or a missed form, would make the correlation energy U too low. A formation energy has the Fermi level at the same method's conduction edge, counts N from ½N₂ and O from ½O₂ at rest, and has Kumagai and Oba's correction for a charge's images. A level (q/q′) is the Fermi level at which those charges' lowest forms tie. Unless they say otherwise, levels are counted from the same method's conduction edge in the perfect cell, with its atoms at rest, so a positive one is in the band. The valence edge is that cell's highest filled level, and a level under it means that the holes would rather be in the band. Two charges' forms may lie at different places, and what is calculated from both then includes the energy of that move. A site that has no such form, as one that traps nothing, has no value. At 30 sites of ten such defects in three compositions, r²SCAN's search was repeated with up to twice the starts and other random shakes. Of their 55 forms, 51 kept their energy within 0.05 eV. The other four differed by 0.3 to 0.5 eV (20 to 35% of r²SCAN's mean gap), two each way, so a search can miss a lower form. In cells four times as large, relaxed again in r²SCAN at the lower cutoff and with no new search, 55 formation energies moved by 0.13 eV, and 39 levels by 0.12 (root mean squares; both about 9% of that gap). Those of charged added O, of two holes and of two trapped electrons moved by up to 0.5. At the same structures, 16 r²SCAN levels differed in VASP by 0.04 eV, and 47 formation energies by 0.08 (root mean squares; 3 and 6% of that gap). From each method's conduction edge, 27 two-electron levels of added O, and of N, F or Cl in an O's place, lay on average 0.60 eV higher in r²SCAN than in the RPA with G₀W₀'s edge, and 0.42 higher in HSE06 (20 and 14% of G₀W₀'s gap). DD-PBE0's and HISS's differed from the RPA's by 2 and 4% of it (root mean squares). No energy or level of this defect in an amorphous film was compared with a measurement, so those and their trends with composition are unchecked. In crystals, the enthalpies of making Zn₃N₂, GaN and InN from their metals' oxides and N₂, with O₂ given off, were compared with measured ones, at 298 K and with r²SCAN's harmonic modes. HSE06's were 8% too low (0.39 eV for each N; a root mean square), which misses our bar of 0.2 eV, DD-PBE0's 8%, r²SCAN's 6% and HISS's 3%. HSE06's changes between metals were off by 22% of the measured changes, within our bar of 50%. In crystalline ZnO, the (0/−1) level's depth under the conduction edge was compared with a measured optical threshold. HSE06's was 45% too shallow (0.95 eV), which misses our bar of 0.3 eV, r²SCAN's 72%, DD-PBE0's 30% and HISS's 27%, though a threshold can overstate a level's depth. There HSE06 puts most of the neutral form's hole on N, as is observed. The level's change between oxides is unchecked. HSE06's gap of amorphous InGaZnO₄ is 21% under measured ones, and DD-PBE0's and HISS's are 8 to 9% over."], "members": [{"member": "cell 1, site 143 (In3)", "note": "Its charges' forms lie up to 2.2 Å apart.", "r²SCAN": 0.42, "HSE06": 0.38, "DD-PBE0": 0.63, "HISS": 0.91, "HSE06, relaxed": 0.36}, {"member": "cell 1, site 149 (In2Ga)", "r²SCAN": 0.75, "HSE06": 0.7, "DD-PBE0": 0.92, "HISS": 1.14, "HSE06, relaxed": 0.7}, {"member": "cell 2, site 127 (InGa2)", "r²SCAN": -0.3, "HSE06": -0.6, "DD-PBE0": -0.45, "HISS": -0.31, "HSE06, relaxed": -0.61}, {"member": "cell 2, site 135 (GaZn2)", "r²SCAN": 1.1, "HSE06": 0.9, "DD-PBE0": 1.02, "HISS": 1.21, "HSE06, relaxed": 0.89}, {"member": "cell 3, site 119 (InZn3)", "note": "Its charges' forms lie up to 2.4 Å apart.", "r²SCAN": 0.27, "HSE06": -0.15, "DD-PBE0": -0.05, "HISS": 0.01, "HSE06, relaxed": -0.16}, {"member": "cell 3, site 133 (Ga2Zn)", "note": "Its charges' forms lie up to 2.1 Å apart. One of its forms is shallow in r²SCAN.", "r²SCAN": 1.22, "HSE06": 1.11, "DD-PBE0": 1.32, "HISS": 1.55, "HSE06, relaxed": 1.11}, {"member": "cell 4, site 166 (GaZn3)", "r²SCAN": 0.92, "HSE06": 0.34, "DD-PBE0": 0.33, "HISS": 0.38, "HSE06, relaxed": 0.43}, {"member": "cell 4, site 97 (In2Zn)", "r²SCAN": 0.64, "HSE06": 0.4, "DD-PBE0": 0.58, "HISS": 0.77, "HSE06, relaxed": 0.4}, {"member": "cell 5, site 150 (In2Ga)", "note": "Its charges' forms lie up to 2.2 Å apart.", "r²SCAN": 0.57, "HSE06": 0.52, "DD-PBE0": 0.79, "HISS": 1.02, "HSE06, relaxed": 0.48}, {"member": "cell 5, site 161 (In2Ga)", "r²SCAN": 1.34, "HSE06": 1.24, "DD-PBE0": 1.54, "HISS": 1.8, "HSE06, relaxed": 1.24}, {"member": "cell 6, site 102 (In2GaZn)", "r²SCAN": -0.42, "HSE06": -0.71, "DD-PBE0": -0.56, "HISS": -0.41, "HSE06, relaxed": -0.71}, {"member": "cell 6, site 84 (InGa2Zn)", "r²SCAN": 0.04, "HSE06": -0.12, "DD-PBE0": -0.02, "HISS": 0.24, "HSE06, relaxed": -0.13}, {"member": "cell 7, site 130 (In2Ga)", "r²SCAN": 1.11, "HSE06": 1.05, "DD-PBE0": 1.32, "HISS": 1.53, "HSE06, relaxed": 1.04}, {"member": "cell 7, site 148 (InGaZn)", "r²SCAN": 1.12, "HSE06": 0.89, "DD-PBE0": 1.05, "HISS": 1.28, "HSE06, relaxed": 0.88}, {"member": "cell 8, site 141 (In2Ga)", "r²SCAN": 1.16, "HSE06": 1.17, "DD-PBE0": 1.42, "HISS": 1.67, "HSE06, relaxed": 1.13}, {"member": "cell 8, site 99 (In2Ga)", "note": "Its defect led to a lower form of the cell.", "r²SCAN": 0.21, "HSE06": -0.21, "DD-PBE0": -0.3, "HISS": -0.37, "HSE06, relaxed": -0.23}], "agreement": {"margin": 0.05, "all methods": {"on_each_member's_sign": {"agree": 13, "disagree": 3}, "on_each_pair's_order": {"agree": 103, "disagree": 10, "too_close_to_tell": 7}}, "HSE06 against r²SCAN": {"on_each_member's_sign": {"agree": 13, "disagree": 2, "too_close_to_tell": 1}, "on_each_pair's_order": {"agree": 106, "disagree": 6, "too_close_to_tell": 8}, "mean_difference": -0.203, "mean_absolute_difference_as_percent_of_the_mean_size": 28.1, "mean_absolute_difference_in_changes_between_members_as_percent_of_their_mean_size": 29.6}, "DD-PBE0 against r²SCAN": {"on_each_member's_sign": {"agree": 13, "disagree": 1, "too_close_to_tell": 2}, "on_each_pair's_order": {"agree": 105, "disagree": 7, "too_close_to_tell": 8}, "mean_difference": -0.0381, "mean_absolute_difference_as_percent_of_the_mean_size": 28.9, "mean_absolute_difference_in_changes_between_members_as_percent_of_their_mean_size": 46.0}, "HISS against r²SCAN": {"on_each_member's_sign": {"agree": 13, "disagree": 1, "too_close_to_tell": 2}, "on_each_pair's_order": {"agree": 103, "disagree": 10, "too_close_to_tell": 7}, "mean_difference": 0.142, "mean_absolute_difference_as_percent_of_the_mean_size": 43.6, "mean_absolute_difference_in_changes_between_members_as_percent_of_their_mean_size": 60.6}, "HSE06, relaxed against r²SCAN": {"on_each_member's_sign": {"agree": 13, "disagree": 2, "too_close_to_tell": 1}, "on_each_pair's_order": {"agree": 107, "disagree": 3, "too_close_to_tell": 10}, "mean_difference": -0.208, "mean_absolute_difference_as_percent_of_the_mean_size": 28.7, "mean_absolute_difference_in_changes_between_members_as_percent_of_their_mean_size": 26.9}}}, {"quantity": "the formation energy at charge +1, in eV", "methods_and_checks": ["Plane-wave PAW DFT in our DFT code, in periodic amorphous cells of about 72 metal atoms that a learned potential quenched and r²SCAN relaxed. r²SCAN found the structures, and the hybrids are single points there. DD-PBE0 has 1/ε∞ of exact exchange, and HISS is a double range-separated hybrid. Each site is an O that was chosen at random, apart from its cell's others. \"HSE06, relaxed\" is no single point, but has each structure converged again in HSE06. At each charge DFT relaxed starting structures about the site. Where a first round of those gave a form of the wanted sort, with an even number of electrons, a learned potential proposed more. The lowest form of that sort was taken, which needn't be the lowest in the cell. Where hops were searched, it then settled, step by step, into any lower minimum that it reaches with its charge kept, either over less than 0.2 eV or, if that minimum is no hop away, by a way no higher than its lowest hop. The film wasn't annealed about it. At −1 it's the ion N³⁻ at the chosen O's site, or within 2.5 Å of it. At 0 that N has one hole, and at +1 it's bonded to a neighbouring O, wherever the two then lie. A lone N with two holes, or one that is bonded to several O, wasn't searched. A single hole counts as trapped if two atoms have at least 0.45 of its spin in r²SCAN, by Hirshfeld's moments. r²SCAN tends to spread a hole, and to distort the film too little about it. It may find none where a hybrid would, and the hybrids' single points may bind one too weakly. That, or a missed form, would make the correlation energy U too low. A formation energy has the Fermi level at the same method's conduction edge, counts N from ½N₂ and O from ½O₂ at rest, and has Kumagai and Oba's correction for a charge's images. A level (q/q′) is the Fermi level at which those charges' lowest forms tie. Unless they say otherwise, levels are counted from the same method's conduction edge in the perfect cell, with its atoms at rest, so a positive one is in the band. The valence edge is that cell's highest filled level, and a level under it means that the holes would rather be in the band. Two charges' forms may lie at different places, and what is calculated from both then includes the energy of that move. A site that has no such form, as one that traps nothing, has no value. At 30 sites of ten such defects in three compositions, r²SCAN's search was repeated with up to twice the starts and other random shakes. Of their 55 forms, 51 kept their energy within 0.05 eV. The other four differed by 0.3 to 0.5 eV (20 to 35% of r²SCAN's mean gap), two each way, so a search can miss a lower form. In cells four times as large, relaxed again in r²SCAN at the lower cutoff and with no new search, 55 formation energies moved by 0.13 eV, and 39 levels by 0.12 (root mean squares; both about 9% of that gap). Those of charged added O, of two holes and of two trapped electrons moved by up to 0.5. At the same structures, 16 r²SCAN levels differed in VASP by 0.04 eV, and 47 formation energies by 0.08 (root mean squares; 3 and 6% of that gap). From each method's conduction edge, 27 two-electron levels of added O, and of N, F or Cl in an O's place, lay on average 0.60 eV higher in r²SCAN than in the RPA with G₀W₀'s edge, and 0.42 higher in HSE06 (20 and 14% of G₀W₀'s gap). DD-PBE0's and HISS's differed from the RPA's by 2 and 4% of it (root mean squares). No energy or level of this defect in an amorphous film was compared with a measurement, so those and their trends with composition are unchecked. In crystals, the enthalpies of making Zn₃N₂, GaN and InN from their metals' oxides and N₂, with O₂ given off, were compared with measured ones, at 298 K and with r²SCAN's harmonic modes. HSE06's were 8% too low (0.39 eV for each N; a root mean square), which misses our bar of 0.2 eV, DD-PBE0's 8%, r²SCAN's 6% and HISS's 3%. HSE06's changes between metals were off by 22% of the measured changes, within our bar of 50%. In crystalline ZnO, the (0/−1) level's depth under the conduction edge was compared with a measured optical threshold. HSE06's was 45% too shallow (0.95 eV), which misses our bar of 0.3 eV, r²SCAN's 72%, DD-PBE0's 30% and HISS's 27%, though a threshold can overstate a level's depth. There HSE06 puts most of the neutral form's hole on N, as is observed. The level's change between oxides is unchecked. HSE06's gap of amorphous InGaZnO₄ is 21% under measured ones, and DD-PBE0's and HISS's are 8 to 9% over."], "members": [{"member": "cell 1, site 143 (In3)", "r²SCAN": 5.32, "HSE06": 5.56, "DD-PBE0": 6.27, "HISS": 6.16, "HSE06, relaxed": 5.58}, {"member": "cell 1, site 149 (In2Ga)", "r²SCAN": 5.87, "HSE06": 6.09, "DD-PBE0": 6.81, "HISS": 6.7, "HSE06, relaxed": 6.13}, {"member": "cell 2, site 127 (InGa2)", "r²SCAN": 5.27, "HSE06": 5.37, "DD-PBE0": 6.12, "HISS": 5.97, "HSE06, relaxed": 5.38}, {"member": "cell 2, site 135 (GaZn2)", "r²SCAN": 5.72, "HSE06": 5.89, "DD-PBE0": 6.57, "HISS": 6.45, "HSE06, relaxed": 5.9}, {"member": "cell 3, site 119 (InZn3)", "r²SCAN": 5.41, "HSE06": 5.57, "DD-PBE0": 6.39, "HISS": 6.28, "HSE06, relaxed": 5.59}, {"member": "cell 3, site 133 (Ga2Zn)", "r²SCAN": 5.91, "HSE06": 6.15, "DD-PBE0": 6.9, "HISS": 6.82, "HSE06, relaxed": 6.17}, {"member": "cell 4, site 166 (GaZn3)", "r²SCAN": 6.29, "HSE06": 6.48, "DD-PBE0": 7.27, "HISS": 7.13, "HSE06, relaxed": 6.51}, {"member": "cell 4, site 97 (In2Zn)", "r²SCAN": 5.17, "HSE06": 5.25, "DD-PBE0": 5.96, "HISS": 5.85, "HSE06, relaxed": 5.28}, {"member": "cell 5, site 150 (In2Ga)", "r²SCAN": 5.52, "HSE06": 5.73, "DD-PBE0": 6.52, "HISS": 6.41, "HSE06, relaxed": 5.74}, {"member": "cell 5, site 161 (In2Ga)", "r²SCAN": 6.18, "HSE06": 6.35, "DD-PBE0": 7.17, "HISS": 7.11, "HSE06, relaxed": 6.37}, {"member": "cell 6, site 102 (In2GaZn)", "r²SCAN": 4.75, "HSE06": 4.84, "DD-PBE0": 5.5, "HISS": 5.31, "HSE06, relaxed": 4.86}, {"member": "cell 6, site 84 (InGa2Zn)", "r²SCAN": 5.39, "HSE06": 5.56, "DD-PBE0": 6.23, "HISS": 6.08, "HSE06, relaxed": 5.57}, {"member": "cell 7, site 130 (In2Ga)", "r²SCAN": 6.2, "HSE06": 6.42, "DD-PBE0": 7.16, "HISS": 7.05, "HSE06, relaxed": 6.44}, {"member": "cell 7, site 148 (InGaZn)", "r²SCAN": 5.66, "HSE06": 5.81, "DD-PBE0": 6.49, "HISS": 6.38, "HSE06, relaxed": 5.83}, {"member": "cell 8, site 141 (In2Ga)", "r²SCAN": 5.97, "HSE06": 6.3, "DD-PBE0": 7.11, "HISS": 7.08, "HSE06, relaxed": 6.31}, {"member": "cell 8, site 99 (In2Ga)", "note": "Its defect led to a lower form of the cell.", "r²SCAN": 5.26, "HSE06": 5.23, "DD-PBE0": 5.77, "HISS": 5.46, "HSE06, relaxed": 5.24}], "agreement": {"margin": 0.05, "all methods": {"on_each_member's_sign": {"agree": 16, "disagree": 0}, "on_each_pair's_order": {"agree": 106, "disagree": 3, "too_close_to_tell": 11}}, "HSE06 against r²SCAN": {"on_each_member's_sign": {"agree": 16, "disagree": 0}, "on_each_pair's_order": {"agree": 111, "disagree": 0, "too_close_to_tell": 9}, "mean_difference": 0.169, "mean_absolute_difference_as_percent_of_the_mean_size": 3.1, "mean_absolute_difference_in_changes_between_members_as_percent_of_their_mean_size": 18.2}, "DD-PBE0 against r²SCAN": {"on_each_member's_sign": {"agree": 16, "disagree": 0}, "on_each_pair's_order": {"agree": 110, "disagree": 1, "too_close_to_tell": 9}, "mean_difference": 0.897, "mean_absolute_difference_as_percent_of_the_mean_size": 16.0, "mean_absolute_difference_in_changes_between_members_as_percent_of_their_mean_size": 30.3}, "HISS against r²SCAN": {"on_each_member's_sign": {"agree": 16, "disagree": 0}, "on_each_pair's_order": {"agree": 107, "disagree": 2, "too_close_to_tell": 11}, "mean_difference": 0.772, "mean_absolute_difference_as_percent_of_the_mean_size": 13.7, "mean_absolute_difference_in_changes_between_members_as_percent_of_their_mean_size": 41.3}, "HSE06, relaxed against r²SCAN": {"on_each_member's_sign": {"agree": 16, "disagree": 0}, "on_each_pair's_order": {"agree": 112, "disagree": 0, "too_close_to_tell": 8}, "mean_difference": 0.188, "mean_absolute_difference_as_percent_of_the_mean_size": 3.4, "mean_absolute_difference_in_changes_between_members_as_percent_of_their_mean_size": 18.5}}}, {"quantity": "the formation energy at charge 0, in eV", "methods_and_checks": ["Plane-wave PAW DFT in our DFT code, in periodic amorphous cells of about 72 metal atoms that a learned potential quenched and r²SCAN relaxed. r²SCAN found the structures, and the hybrids are single points there. DD-PBE0 has 1/ε∞ of exact exchange, and HISS is a double range-separated hybrid. Each site is an O that was chosen at random, apart from its cell's others. \"HSE06, relaxed\" is no single point, but has each structure converged again in HSE06. At each charge DFT relaxed starting structures about the site. Where a first round of those gave a form of the wanted sort, with an even number of electrons, a learned potential proposed more. The lowest form of that sort was taken, which needn't be the lowest in the cell. Where hops were searched, it then settled, step by step, into any lower minimum that it reaches with its charge kept, either over less than 0.2 eV or, if that minimum is no hop away, by a way no higher than its lowest hop. The film wasn't annealed about it. At −1 it's the ion N³⁻ at the chosen O's site, or within 2.5 Å of it. At 0 that N has one hole, and at +1 it's bonded to a neighbouring O, wherever the two then lie. A lone N with two holes, or one that is bonded to several O, wasn't searched. A single hole counts as trapped if two atoms have at least 0.45 of its spin in r²SCAN, by Hirshfeld's moments. r²SCAN tends to spread a hole, and to distort the film too little about it. It may find none where a hybrid would, and the hybrids' single points may bind one too weakly. That, or a missed form, would make the correlation energy U too low. A formation energy has the Fermi level at the same method's conduction edge, counts N from ½N₂ and O from ½O₂ at rest, and has Kumagai and Oba's correction for a charge's images. A level (q/q′) is the Fermi level at which those charges' lowest forms tie. Unless they say otherwise, levels are counted from the same method's conduction edge in the perfect cell, with its atoms at rest, so a positive one is in the band. The valence edge is that cell's highest filled level, and a level under it means that the holes would rather be in the band. Two charges' forms may lie at different places, and what is calculated from both then includes the energy of that move. A site that has no such form, as one that traps nothing, has no value. At 30 sites of ten such defects in three compositions, r²SCAN's search was repeated with up to twice the starts and other random shakes. Of their 55 forms, 51 kept their energy within 0.05 eV. The other four differed by 0.3 to 0.5 eV (20 to 35% of r²SCAN's mean gap), two each way, so a search can miss a lower form. In cells four times as large, relaxed again in r²SCAN at the lower cutoff and with no new search, 55 formation energies moved by 0.13 eV, and 39 levels by 0.12 (root mean squares; both about 9% of that gap). Those of charged added O, of two holes and of two trapped electrons moved by up to 0.5. At the same structures, 16 r²SCAN levels differed in VASP by 0.04 eV, and 47 formation energies by 0.08 (root mean squares; 3 and 6% of that gap). From each method's conduction edge, 27 two-electron levels of added O, and of N, F or Cl in an O's place, lay on average 0.60 eV higher in r²SCAN than in the RPA with G₀W₀'s edge, and 0.42 higher in HSE06 (20 and 14% of G₀W₀'s gap). DD-PBE0's and HISS's differed from the RPA's by 2 and 4% of it (root mean squares). No energy or level of this defect in an amorphous film was compared with a measurement, so those and their trends with composition are unchecked. In crystals, the enthalpies of making Zn₃N₂, GaN and InN from their metals' oxides and N₂, with O₂ given off, were compared with measured ones, at 298 K and with r²SCAN's harmonic modes. HSE06's were 8% too low (0.39 eV for each N; a root mean square), which misses our bar of 0.2 eV, DD-PBE0's 8%, r²SCAN's 6% and HISS's 3%. HSE06's changes between metals were off by 22% of the measured changes, within our bar of 50%. In crystalline ZnO, the (0/−1) level's depth under the conduction edge was compared with a measured optical threshold. HSE06's was 45% too shallow (0.95 eV), which misses our bar of 0.3 eV, r²SCAN's 72%, DD-PBE0's 30% and HISS's 27%, though a threshold can overstate a level's depth. There HSE06 puts most of the neutral form's hole on N, as is observed. The level's change between oxides is unchecked. HSE06's gap of amorphous InGaZnO₄ is 21% under measured ones, and DD-PBE0's and HISS's are 8 to 9% over."], "members": [{"member": "cell 1, site 143 (In3)", "note": "Its own metals are In2Zn.", "r²SCAN": 4.44, "HSE06": 4.51, "DD-PBE0": 4.5, "HISS": 4.58, "HSE06, relaxed": 4.51}, {"member": "cell 1, site 149 (In2Ga)", "r²SCAN": 4.44, "HSE06": 4.5, "DD-PBE0": 4.5, "HISS": 4.57, "HSE06, relaxed": 4.5}, {"member": "cell 2, site 127 (InGa2)", "r²SCAN": 4.62, "HSE06": 4.7, "DD-PBE0": 4.72, "HISS": 4.79, "HSE06, relaxed": 4.7}, {"member": "cell 2, site 135 (GaZn2)", "r²SCAN": 4.34, "HSE06": 4.46, "DD-PBE0": 4.48, "HISS": 4.54, "HSE06, relaxed": 4.45}, {"member": "cell 3, site 119 (InZn3)", "r²SCAN": 4.73, "HSE06": 4.89, "DD-PBE0": 4.97, "HISS": 5.08, "HSE06, relaxed": 4.88}, {"member": "cell 3, site 133 (Ga2Zn)", "r²SCAN": 4.62, "HSE06": 4.71, "DD-PBE0": 4.74, "HISS": 4.79, "HSE06, relaxed": 4.69}, {"member": "cell 4, site 166 (GaZn3)", "r²SCAN": 4.74, "HSE06": 5.04, "DD-PBE0": 5.18, "HISS": 5.29, "HSE06, relaxed": 4.99}, {"member": "cell 4, site 97 (In2Zn)", "r²SCAN": 4.15, "HSE06": 4.19, "DD-PBE0": 4.18, "HISS": 4.25, "HSE06, relaxed": 4.19}, {"member": "cell 5, site 150 (In2Ga)", "r²SCAN": 4.75, "HSE06": 4.8, "DD-PBE0": 4.8, "HISS": 4.86, "HSE06, relaxed": 4.8}, {"member": "cell 5, site 161 (In2Ga)", "r²SCAN": 4.66, "HSE06": 4.69, "DD-PBE0": 4.69, "HISS": 4.76, "HSE06, relaxed": 4.68}, {"member": "cell 6, site 102 (In2GaZn)", "r²SCAN": 4.32, "HSE06": 4.42, "DD-PBE0": 4.44, "HISS": 4.53, "HSE06, relaxed": 4.41}, {"member": "cell 6, site 84 (InGa2Zn)", "note": "Its own metals are InGa2.", "r²SCAN": 4.65, "HSE06": 4.7, "DD-PBE0": 4.72, "HISS": 4.74, "HSE06, relaxed": 4.69}, {"member": "cell 7, site 130 (In2Ga)", "r²SCAN": 4.56, "HSE06": 4.57, "DD-PBE0": 4.56, "HISS": 4.61, "HSE06, relaxed": 4.57}, {"member": "cell 7, site 148 (InGaZn)", "r²SCAN": 4.32, "HSE06": 4.4, "DD-PBE0": 4.4, "HISS": 4.45, "HSE06, relaxed": 4.39}, {"member": "cell 8, site 141 (In2Ga)", "r²SCAN": 4.55, "HSE06": 4.59, "DD-PBE0": 4.6, "HISS": 4.68, "HSE06, relaxed": 4.6}, {"member": "cell 8, site 99 (In2Ga)", "note": "Its defect led to a lower form of the cell.", "r²SCAN": 4.71, "HSE06": 4.75, "DD-PBE0": 4.76, "HISS": 4.84, "HSE06, relaxed": 4.74}], "agreement": {"margin": 0.05, "all methods": {"on_each_member's_sign": {"agree": 16, "disagree": 0}, "on_each_pair's_order": {"agree": 93, "disagree": 0, "too_close_to_tell": 27}}, "HSE06 against r²SCAN": {"on_each_member's_sign": {"agree": 16, "disagree": 0}, "on_each_pair's_order": {"agree": 97, "disagree": 0, "too_close_to_tell": 23}, "mean_difference": 0.0825, "mean_absolute_difference_as_percent_of_the_mean_size": 1.8, "mean_absolute_difference_in_changes_between_members_as_percent_of_their_mean_size": 32.0}, "DD-PBE0 against r²SCAN": {"on_each_member's_sign": {"agree": 16, "disagree": 0}, "on_each_pair's_order": {"agree": 97, "disagree": 0, "too_close_to_tell": 23}, "mean_difference": 0.102, "mean_absolute_difference_as_percent_of_the_mean_size": 2.3, "mean_absolute_difference_in_changes_between_members_as_percent_of_their_mean_size": 47.6}, "HISS against r²SCAN": {"on_each_member's_sign": {"agree": 16, "disagree": 0}, "on_each_pair's_order": {"agree": 94, "disagree": 0, "too_close_to_tell": 26}, "mean_difference": 0.172, "mean_absolute_difference_as_percent_of_the_mean_size": 3.8, "mean_absolute_difference_in_changes_between_members_as_percent_of_their_mean_size": 54.2}, "HSE06, relaxed against r²SCAN": {"on_each_member's_sign": {"agree": 16, "disagree": 0}, "on_each_pair's_order": {"agree": 98, "disagree": 0, "too_close_to_tell": 22}, "mean_difference": 0.0744, "mean_absolute_difference_as_percent_of_the_mean_size": 1.6, "mean_absolute_difference_in_changes_between_members_as_percent_of_their_mean_size": 28.1}}}, {"quantity": "the formation energy at charge −1, in eV", "methods_and_checks": ["Plane-wave PAW DFT in our DFT code, in periodic amorphous cells of about 72 metal atoms that a learned potential quenched and r²SCAN relaxed. r²SCAN found the structures, and the hybrids are single points there. DD-PBE0 has 1/ε∞ of exact exchange, and HISS is a double range-separated hybrid. Each site is an O that was chosen at random, apart from its cell's others. \"HSE06, relaxed\" is no single point, but has each structure converged again in HSE06. At each charge DFT relaxed starting structures about the site. Where a first round of those gave a form of the wanted sort, with an even number of electrons, a learned potential proposed more. The lowest form of that sort was taken, which needn't be the lowest in the cell. Where hops were searched, it then settled, step by step, into any lower minimum that it reaches with its charge kept, either over less than 0.2 eV or, if that minimum is no hop away, by a way no higher than its lowest hop. The film wasn't annealed about it. At −1 it's the ion N³⁻ at the chosen O's site, or within 2.5 Å of it. At 0 that N has one hole, and at +1 it's bonded to a neighbouring O, wherever the two then lie. A lone N with two holes, or one that is bonded to several O, wasn't searched. A single hole counts as trapped if two atoms have at least 0.45 of its spin in r²SCAN, by Hirshfeld's moments. r²SCAN tends to spread a hole, and to distort the film too little about it. It may find none where a hybrid would, and the hybrids' single points may bind one too weakly. That, or a missed form, would make the correlation energy U too low. A formation energy has the Fermi level at the same method's conduction edge, counts N from ½N₂ and O from ½O₂ at rest, and has Kumagai and Oba's correction for a charge's images. A level (q/q′) is the Fermi level at which those charges' lowest forms tie. Unless they say otherwise, levels are counted from the same method's conduction edge in the perfect cell, with its atoms at rest, so a positive one is in the band. The valence edge is that cell's highest filled level, and a level under it means that the holes would rather be in the band. Two charges' forms may lie at different places, and what is calculated from both then includes the energy of that move. A site that has no such form, as one that traps nothing, has no value. At 30 sites of ten such defects in three compositions, r²SCAN's search was repeated with up to twice the starts and other random shakes. Of their 55 forms, 51 kept their energy within 0.05 eV. The other four differed by 0.3 to 0.5 eV (20 to 35% of r²SCAN's mean gap), two each way, so a search can miss a lower form. In cells four times as large, relaxed again in r²SCAN at the lower cutoff and with no new search, 55 formation energies moved by 0.13 eV, and 39 levels by 0.12 (root mean squares; both about 9% of that gap). Those of charged added O, of two holes and of two trapped electrons moved by up to 0.5. At the same structures, 16 r²SCAN levels differed in VASP by 0.04 eV, and 47 formation energies by 0.08 (root mean squares; 3 and 6% of that gap). From each method's conduction edge, 27 two-electron levels of added O, and of N, F or Cl in an O's place, lay on average 0.60 eV higher in r²SCAN than in the RPA with G₀W₀'s edge, and 0.42 higher in HSE06 (20 and 14% of G₀W₀'s gap). DD-PBE0's and HISS's differed from the RPA's by 2 and 4% of it (root mean squares). No energy or level of this defect in an amorphous film was compared with a measurement, so those and their trends with composition are unchecked. In crystals, the enthalpies of making Zn₃N₂, GaN and InN from their metals' oxides and N₂, with O₂ given off, were compared with measured ones, at 298 K and with r²SCAN's harmonic modes. HSE06's were 8% too low (0.39 eV for each N; a root mean square), which misses our bar of 0.2 eV, DD-PBE0's 8%, r²SCAN's 6% and HISS's 3%. HSE06's changes between metals were off by 22% of the measured changes, within our bar of 50%. In crystalline ZnO, the (0/−1) level's depth under the conduction edge was compared with a measured optical threshold. HSE06's was 45% too shallow (0.95 eV), which misses our bar of 0.3 eV, r²SCAN's 72%, DD-PBE0's 30% and HISS's 27%, though a threshold can overstate a level's depth. There HSE06 puts most of the neutral form's hole on N, as is observed. The level's change between oxides is unchecked. HSE06's gap of amorphous InGaZnO₄ is 21% under measured ones, and DD-PBE0's and HISS's are 8 to 9% over."], "members": [{"member": "cell 1, site 143 (In3)", "note": "Its own metals are In3Zn.", "r²SCAN": 3.99, "HSE06": 3.85, "DD-PBE0": 3.37, "HISS": 3.9, "HSE06, relaxed": 3.81}, {"member": "cell 1, site 149 (In2Ga)", "note": "Its own metals are In3Ga. ", "r²SCAN": 3.76, "HSE06": 3.62, "DD-PBE0": 3.12, "HISS": 3.59, "HSE06, relaxed": 3.58}, {"member": "cell 2, site 127 (InGa2)", "note": "Its own metals are InGa2Zn.", "r²SCAN": 3.66, "HSE06": 3.44, "DD-PBE0": 2.87, "HISS": 3.31, "HSE06, relaxed": 3.4}, {"member": "cell 2, site 135 (GaZn2)", "note": "Its own metals are InGaZn2.", "r²SCAN": 4.06, "HSE06": 3.92, "DD-PBE0": 3.4, "HISS": 3.84, "HSE06, relaxed": 3.89}, {"member": "cell 3, site 119 (InZn3)", "r²SCAN": 4.32, "HSE06": 4.06, "DD-PBE0": 3.51, "HISS": 3.9, "HSE06, relaxed": 4.01}, {"member": "cell 3, site 133 (Ga2Zn)", "note": "One of its forms is shallow in r²SCAN.", "r²SCAN": 4.55, "HSE06": 4.37, "DD-PBE0": 3.89, "HISS": 4.31, "HSE06, relaxed": 4.32}, {"member": "cell 4, site 166 (GaZn3)", "r²SCAN": 4.11, "HSE06": 3.95, "DD-PBE0": 3.42, "HISS": 3.83, "HSE06, relaxed": 3.91}, {"member": "cell 4, site 97 (In2Zn)", "note": "Its own metals are In2Zn2.", "r²SCAN": 3.76, "HSE06": 3.53, "DD-PBE0": 2.98, "HISS": 3.42, "HSE06, relaxed": 3.5}, {"member": "cell 5, site 150 (In2Ga)", "note": "Its own metals are In2Ga2.", "r²SCAN": 4.55, "HSE06": 4.39, "DD-PBE0": 3.87, "HISS": 4.34, "HSE06, relaxed": 4.34}, {"member": "cell 5, site 161 (In2Ga)", "r²SCAN": 4.49, "HSE06": 4.27, "DD-PBE0": 3.75, "HISS": 4.2, "HSE06, relaxed": 4.22}, {"member": "cell 6, site 102 (In2GaZn)", "note": "Its own metals are InGa2Zn.", "r²SCAN": 3.46, "HSE06": 3.29, "DD-PBE0": 2.83, "HISS": 3.33, "HSE06, relaxed": 3.26}, {"member": "cell 6, site 84 (InGa2Zn)", "r²SCAN": 3.95, "HSE06": 3.72, "DD-PBE0": 3.19, "HISS": 3.64, "HSE06, relaxed": 3.68}, {"member": "cell 7, site 130 (In2Ga)", "note": "Its own metals are In2GaZn.", "r²SCAN": 4.03, "HSE06": 3.78, "DD-PBE0": 3.27, "HISS": 3.71, "HSE06, relaxed": 3.74}, {"member": "cell 7, site 148 (InGaZn)", "note": "Its own metals are InGa2Zn.", "r²SCAN": 4.09, "HSE06": 3.88, "DD-PBE0": 3.35, "HISS": 3.81, "HSE06, relaxed": 3.84}, {"member": "cell 8, site 141 (In2Ga)", "r²SCAN": 4.28, "HSE06": 4.05, "DD-PBE0": 3.51, "HISS": 3.95, "HSE06, relaxed": 4.02}, {"member": "cell 8, site 99 (In2Ga)", "note": "Its own metals are In2GaZn. Its defect led to a lower form of the cell.", "r²SCAN": 4.37, "HSE06": 4.05, "DD-PBE0": 3.46, "HISS": 3.84, "HSE06, relaxed": 4.01}], "agreement": {"margin": 0.05, "all methods": {"on_each_member's_sign": {"agree": 16, "disagree": 0}, "on_each_pair's_order": {"agree": 98, "disagree": 5, "too_close_to_tell": 17}}, "HSE06 against r²SCAN": {"on_each_member's_sign": {"agree": 16, "disagree": 0}, "on_each_pair's_order": {"agree": 108, "disagree": 0, "too_close_to_tell": 12}, "mean_difference": -0.204, "mean_absolute_difference_as_percent_of_the_mean_size": 5.0, "mean_absolute_difference_in_changes_between_members_as_percent_of_their_mean_size": 15.3}, "DD-PBE0 against r²SCAN": {"on_each_member's_sign": {"agree": 16, "disagree": 0}, "on_each_pair's_order": {"agree": 104, "disagree": 0, "too_close_to_tell": 16}, "mean_difference": -0.728, "mean_absolute_difference_as_percent_of_the_mean_size": 17.8, "mean_absolute_difference_in_changes_between_members_as_percent_of_their_mean_size": 23.6}, "HISS against r²SCAN": {"on_each_member's_sign": {"agree": 16, "disagree": 0}, "on_each_pair's_order": {"agree": 98, "disagree": 5, "too_close_to_tell": 17}, "mean_difference": -0.282, "mean_absolute_difference_as_percent_of_the_mean_size": 6.9, "mean_absolute_difference_in_changes_between_members_as_percent_of_their_mean_size": 32.3}, "HSE06, relaxed against r²SCAN": {"on_each_member's_sign": {"agree": 16, "disagree": 0}, "on_each_pair's_order": {"agree": 108, "disagree": 0, "too_close_to_tell": 12}, "mean_difference": -0.244, "mean_absolute_difference_as_percent_of_the_mean_size": 6.0, "mean_absolute_difference_in_changes_between_members_as_percent_of_their_mean_size": 15.8}}}, {"quantity": "the energy of filling the same site's vacancy from ½N₂, from charge 0 to −1, with electrons at the conduction edge, in eV", "methods_and_checks": ["Plane-wave PAW DFT in our DFT code, in periodic amorphous cells of about 72 metal atoms that a learned potential quenched and r²SCAN relaxed. r²SCAN found the structures, and the hybrids are single points there. DD-PBE0 has 1/ε∞ of exact exchange, and HISS is a double range-separated hybrid. Each site is an O that was chosen at random, apart from its cell's others. \"HSE06, relaxed\" is no single point, but has each structure converged again in HSE06. At each charge DFT relaxed starting structures about the site. Where a first round of those gave a form of the wanted sort, with an even number of electrons, a learned potential proposed more. The lowest form of that sort was taken, which needn't be the lowest in the cell. Where hops were searched, it then settled, step by step, into any lower minimum that it reaches with its charge kept, either over less than 0.2 eV or, if that minimum is no hop away, by a way no higher than its lowest hop. The film wasn't annealed about it. At −1 it's the ion N³⁻ at the chosen O's site, or within 2.5 Å of it. At 0 that N has one hole, and at +1 it's bonded to a neighbouring O, wherever the two then lie. A lone N with two holes, or one that is bonded to several O, wasn't searched. A single hole counts as trapped if two atoms have at least 0.45 of its spin in r²SCAN, by Hirshfeld's moments. r²SCAN tends to spread a hole, and to distort the film too little about it. It may find none where a hybrid would, and the hybrids' single points may bind one too weakly. That, or a missed form, would make the correlation energy U too low. A formation energy has the Fermi level at the same method's conduction edge, counts N from ½N₂ and O from ½O₂ at rest, and has Kumagai and Oba's correction for a charge's images. A level (q/q′) is the Fermi level at which those charges' lowest forms tie. Unless they say otherwise, levels are counted from the same method's conduction edge in the perfect cell, with its atoms at rest, so a positive one is in the band. The valence edge is that cell's highest filled level, and a level under it means that the holes would rather be in the band. Two charges' forms may lie at different places, and what is calculated from both then includes the energy of that move. A site that has no such form, as one that traps nothing, has no value. At 30 sites of ten such defects in three compositions, r²SCAN's search was repeated with up to twice the starts and other random shakes. Of their 55 forms, 51 kept their energy within 0.05 eV. The other four differed by 0.3 to 0.5 eV (20 to 35% of r²SCAN's mean gap), two each way, so a search can miss a lower form. In cells four times as large, relaxed again in r²SCAN at the lower cutoff and with no new search, 55 formation energies moved by 0.13 eV, and 39 levels by 0.12 (root mean squares; both about 9% of that gap). Those of charged added O, of two holes and of two trapped electrons moved by up to 0.5. At the same structures, 16 r²SCAN levels differed in VASP by 0.04 eV, and 47 formation energies by 0.08 (root mean squares; 3 and 6% of that gap). From each method's conduction edge, 27 two-electron levels of added O, and of N, F or Cl in an O's place, lay on average 0.60 eV higher in r²SCAN than in the RPA with G₀W₀'s edge, and 0.42 higher in HSE06 (20 and 14% of G₀W₀'s gap). DD-PBE0's and HISS's differed from the RPA's by 2 and 4% of it (root mean squares). No energy or level of this defect in an amorphous film was compared with a measurement, so those and their trends with composition are unchecked. In crystals, the enthalpies of making Zn₃N₂, GaN and InN from their metals' oxides and N₂, with O₂ given off, were compared with measured ones, at 298 K and with r²SCAN's harmonic modes. HSE06's were 8% too low (0.39 eV for each N; a root mean square), which misses our bar of 0.2 eV, DD-PBE0's 8%, r²SCAN's 6% and HISS's 3%. HSE06's changes between metals were off by 22% of the measured changes, within our bar of 50%. In crystalline ZnO, the (0/−1) level's depth under the conduction edge was compared with a measured optical threshold. HSE06's was 45% too shallow (0.95 eV), which misses our bar of 0.3 eV, r²SCAN's 72%, DD-PBE0's 30% and HISS's 27%, though a threshold can overstate a level's depth. There HSE06 puts most of the neutral form's hole on N, as is observed. The level's change between oxides is unchecked. HSE06's gap of amorphous InGaZnO₄ is 21% under measured ones, and DD-PBE0's and HISS's are 8 to 9% over."], "members": [{"member": "cell 1, site 143 (In3)", "r²SCAN": 0.86, "HSE06": 0.93, "DD-PBE0": 0.4, "HISS": 0.74, "HSE06, relaxed": 0.89}, {"member": "cell 2, site 127 (InGa2)", "r²SCAN": -0.34, "HSE06": -0.39, "DD-PBE0": -1.09, "HISS": -0.92, "HSE06, relaxed": -0.42}, {"member": "cell 2, site 135 (GaZn2)", "r²SCAN": 0.71, "HSE06": 0.69, "DD-PBE0": 0.05, "HISS": 0.28, "HSE06, relaxed": 0.66}, {"member": "cell 3, site 119 (InZn3)", "r²SCAN": 1.03, "HSE06": 0.82, "DD-PBE0": 0.07, "HISS": 0.18, "HSE06, relaxed": 0.79}, {"member": "cell 3, site 133 (Ga2Zn)", "r²SCAN": 0.71, "HSE06": 0.66, "DD-PBE0": -0.02, "HISS": 0.15, "HSE06, relaxed": 0.61}, {"member": "cell 4, site 97 (In2Zn)", "r²SCAN": 1.22, "HSE06": 1.27, "DD-PBE0": 0.61, "HISS": 0.86, "HSE06, relaxed": 1.24}, {"member": "cell 5, site 150 (In2Ga)", "r²SCAN": 1.09, "HSE06": 1.08, "DD-PBE0": 0.3, "HISS": 0.47, "HSE06, relaxed": 1.02}, {"member": "cell 5, site 161 (In2Ga)", "r²SCAN": 0.9, "HSE06": 0.92, "DD-PBE0": 0.29, "HISS": 0.51, "HSE06, relaxed": 0.88}, {"member": "cell 6, site 102 (In2GaZn)", "r²SCAN": -0.63, "HSE06": -0.64, "DD-PBE0": -1.27, "HISS": -1.06, "HSE06, relaxed": -0.67}, {"member": "cell 6, site 84 (InGa2Zn)", "r²SCAN": -0.27, "HSE06": -0.35, "DD-PBE0": -1.08, "HISS": -0.89, "HSE06, relaxed": -0.38}, {"member": "cell 7, site 130 (In2Ga)", "r²SCAN": 0.21, "HSE06": 0.11, "DD-PBE0": -0.53, "HISS": -0.34, "HSE06, relaxed": 0.07}, {"member": "cell 7, site 148 (InGaZn)", "r²SCAN": 0.17, "HSE06": 0.11, "DD-PBE0": -0.58, "HISS": -0.37, "HSE06, relaxed": 0.08}, {"member": "cell 8, site 141 (In2Ga)", "r²SCAN": 1.06, "HSE06": 0.95, "DD-PBE0": 0.16, "HISS": 0.21, "HSE06, relaxed": 0.92}], "agreement": {"margin": 0.05, "all methods": {"on_each_member's_sign": {"agree": 9, "disagree": 2, "too_close_to_tell": 2}, "on_each_pair's_order": {"agree": 63, "disagree": 7, "too_close_to_tell": 8}}, "HSE06 against r²SCAN": {"on_each_member's_sign": {"agree": 13, "disagree": 0}, "on_each_pair's_order": {"agree": 68, "disagree": 2, "too_close_to_tell": 8}, "mean_difference": -0.0431, "mean_absolute_difference_as_percent_of_the_mean_size": 9.1, "mean_absolute_difference_in_changes_between_members_as_percent_of_their_mean_size": 11.9}, "DD-PBE0 against r²SCAN": {"on_each_member's_sign": {"agree": 9, "disagree": 2, "too_close_to_tell": 2}, "on_each_pair's_order": {"agree": 65, "disagree": 5, "too_close_to_tell": 8}, "mean_difference": -0.724, "mean_absolute_difference_as_percent_of_the_mean_size": 102.3, "mean_absolute_difference_in_changes_between_members_as_percent_of_their_mean_size": 21.3}, "HISS against r²SCAN": {"on_each_member's_sign": {"agree": 11, "disagree": 2}, "on_each_pair's_order": {"agree": 63, "disagree": 7, "too_close_to_tell": 8}, "mean_difference": -0.531, "mean_absolute_difference_as_percent_of_the_mean_size": 75.0, "mean_absolute_difference_in_changes_between_members_as_percent_of_their_mean_size": 31.2}, "HSE06, relaxed against r²SCAN": {"on_each_member's_sign": {"agree": 13, "disagree": 0}, "on_each_pair's_order": {"agree": 68, "disagree": 2, "too_close_to_tell": 8}, "mean_difference": -0.0792, "mean_absolute_difference_as_percent_of_the_mean_size": 12.3, "mean_absolute_difference_in_changes_between_members_as_percent_of_their_mean_size": 11.7}}}, {"quantity": "the energy of filling the same site's vacancy from ½N₂, from charge +2 to −1, with electrons at the conduction edge, in eV", "methods_and_checks": ["Plane-wave PAW DFT in our DFT code, in periodic amorphous cells of about 72 metal atoms that a learned potential quenched and r²SCAN relaxed. r²SCAN found the structures, and the hybrids are single points there. DD-PBE0 has 1/ε∞ of exact exchange, and HISS is a double range-separated hybrid. Each site is an O that was chosen at random, apart from its cell's others. \"HSE06, relaxed\" is no single point, but has each structure converged again in HSE06. At each charge DFT relaxed starting structures about the site. Where a first round of those gave a form of the wanted sort, with an even number of electrons, a learned potential proposed more. The lowest form of that sort was taken, which needn't be the lowest in the cell. Where hops were searched, it then settled, step by step, into any lower minimum that it reaches with its charge kept, either over less than 0.2 eV or, if that minimum is no hop away, by a way no higher than its lowest hop. The film wasn't annealed about it. At −1 it's the ion N³⁻ at the chosen O's site, or within 2.5 Å of it. At 0 that N has one hole, and at +1 it's bonded to a neighbouring O, wherever the two then lie. A lone N with two holes, or one that is bonded to several O, wasn't searched. A single hole counts as trapped if two atoms have at least 0.45 of its spin in r²SCAN, by Hirshfeld's moments. r²SCAN tends to spread a hole, and to distort the film too little about it. It may find none where a hybrid would, and the hybrids' single points may bind one too weakly. That, or a missed form, would make the correlation energy U too low. A formation energy has the Fermi level at the same method's conduction edge, counts N from ½N₂ and O from ½O₂ at rest, and has Kumagai and Oba's correction for a charge's images. A level (q/q′) is the Fermi level at which those charges' lowest forms tie. Unless they say otherwise, levels are counted from the same method's conduction edge in the perfect cell, with its atoms at rest, so a positive one is in the band. The valence edge is that cell's highest filled level, and a level under it means that the holes would rather be in the band. Two charges' forms may lie at different places, and what is calculated from both then includes the energy of that move. A site that has no such form, as one that traps nothing, has no value. At 30 sites of ten such defects in three compositions, r²SCAN's search was repeated with up to twice the starts and other random shakes. Of their 55 forms, 51 kept their energy within 0.05 eV. The other four differed by 0.3 to 0.5 eV (20 to 35% of r²SCAN's mean gap), two each way, so a search can miss a lower form. In cells four times as large, relaxed again in r²SCAN at the lower cutoff and with no new search, 55 formation energies moved by 0.13 eV, and 39 levels by 0.12 (root mean squares; both about 9% of that gap). Those of charged added O, of two holes and of two trapped electrons moved by up to 0.5. At the same structures, 16 r²SCAN levels differed in VASP by 0.04 eV, and 47 formation energies by 0.08 (root mean squares; 3 and 6% of that gap). From each method's conduction edge, 27 two-electron levels of added O, and of N, F or Cl in an O's place, lay on average 0.60 eV higher in r²SCAN than in the RPA with G₀W₀'s edge, and 0.42 higher in HSE06 (20 and 14% of G₀W₀'s gap). DD-PBE0's and HISS's differed from the RPA's by 2 and 4% of it (root mean squares). No energy or level of this defect in an amorphous film was compared with a measurement, so those and their trends with composition are unchecked. In crystals, the enthalpies of making Zn₃N₂, GaN and InN from their metals' oxides and N₂, with O₂ given off, were compared with measured ones, at 298 K and with r²SCAN's harmonic modes. HSE06's were 8% too low (0.39 eV for each N; a root mean square), which misses our bar of 0.2 eV, DD-PBE0's 8%, r²SCAN's 6% and HISS's 3%. HSE06's changes between metals were off by 22% of the measured changes, within our bar of 50%. In crystalline ZnO, the (0/−1) level's depth under the conduction edge was compared with a measured optical threshold. HSE06's was 45% too shallow (0.95 eV), which misses our bar of 0.3 eV, r²SCAN's 72%, DD-PBE0's 30% and HISS's 27%, though a threshold can overstate a level's depth. There HSE06 puts most of the neutral form's hole on N, as is observed. The level's change between oxides is unchecked. HSE06's gap of amorphous InGaZnO₄ is 21% under measured ones, and DD-PBE0's and HISS's are 8 to 9% over."], "members": [{"member": "cell 1, site 143 (In3)", "r²SCAN": 0.81, "HSE06": 0.31, "DD-PBE0": -1.59, "HISS": -0.75}, {"member": "cell 2, site 127 (InGa2)", "r²SCAN": -0.47, "HSE06": -0.88, "DD-PBE0": -2.7, "HISS": -1.83, "HSE06, relaxed": -0.97}, {"member": "cell 2, site 135 (GaZn2)", "r²SCAN": -0.88, "HSE06": -1.37, "DD-PBE0": -3.27, "HISS": -2.44, "HSE06, relaxed": -1.44}, {"member": "cell 3, site 119 (InZn3)", "r²SCAN": 1.06, "HSE06": 0.49, "DD-PBE0": -1.51, "HISS": -0.81, "HSE06, relaxed": 0.37}, {"member": "cell 3, site 133 (Ga2Zn)", "r²SCAN": 0.42, "HSE06": -0.1, "DD-PBE0": -2.02, "HISS": -1.24, "HSE06, relaxed": -0.18}, {"member": "cell 4, site 97 (In2Zn)", "r²SCAN": 0.59, "HSE06": 0.02, "DD-PBE0": -1.79, "HISS": -0.88, "HSE06, relaxed": -0.06}, {"member": "cell 5, site 150 (In2Ga)", "r²SCAN": 0.89, "HSE06": 0.53, "DD-PBE0": -1.3, "HISS": -0.36, "HSE06, relaxed": 0.41}, {"member": "cell 5, site 161 (In2Ga)", "r²SCAN": -0.47, "HSE06": -1.04, "DD-PBE0": -3.03, "HISS": -2.26, "HSE06, relaxed": -1.16}, {"member": "cell 6, site 102 (In2GaZn)", "r²SCAN": -0.39, "HSE06": -0.78, "DD-PBE0": -2.67, "HISS": -1.84, "HSE06, relaxed": -0.85}, {"member": "cell 7, site 130 (In2Ga)", "r²SCAN": 0.0, "HSE06": -0.43, "DD-PBE0": -2.35, "HISS": -1.56, "HSE06, relaxed": -0.51}, {"member": "cell 7, site 148 (InGaZn)", "r²SCAN": -0.32, "HSE06": -0.69, "DD-PBE0": -2.48, "HISS": -1.63, "HSE06, relaxed": -0.78}, {"member": "cell 8, site 141 (In2Ga)", "r²SCAN": -0.2, "HSE06": -0.6, "DD-PBE0": -2.51, "HISS": -1.73, "HSE06, relaxed": -0.68}], "agreement": {"margin": 0.05, "all methods": {"on_each_member's_sign": {"agree": 6, "disagree": 5, "too_close_to_tell": 1}, "on_each_pair's_order": {"agree": 61, "disagree": 3, "too_close_to_tell": 2}}, "HSE06 against r²SCAN": {"on_each_member's_sign": {"agree": 9, "disagree": 1, "too_close_to_tell": 2}, "on_each_pair's_order": {"agree": 64, "disagree": 0, "too_close_to_tell": 2}, "mean_difference": -0.465, "mean_absolute_difference_as_percent_of_the_mean_size": 85.8, "mean_absolute_difference_in_changes_between_members_as_percent_of_their_mean_size": 12.6}, "DD-PBE0 against r²SCAN": {"on_each_member's_sign": {"agree": 6, "disagree": 5, "too_close_to_tell": 1}, "on_each_pair's_order": {"agree": 62, "disagree": 1, "too_close_to_tell": 3}, "mean_difference": -2.35, "mean_absolute_difference_as_percent_of_the_mean_size": 434.8, "mean_absolute_difference_in_changes_between_members_as_percent_of_their_mean_size": 20.4}, "HISS against r²SCAN": {"on_each_member's_sign": {"agree": 6, "disagree": 5, "too_close_to_tell": 1}, "on_each_pair's_order": {"agree": 61, "disagree": 3, "too_close_to_tell": 2}, "mean_difference": -1.53, "mean_absolute_difference_as_percent_of_the_mean_size": 282.6, "mean_absolute_difference_in_changes_between_members_as_percent_of_their_mean_size": 28.3}, "HSE06, relaxed against r²SCAN": {"on_each_member's_sign": {"agree": 8, "disagree": 2, "too_close_to_tell": 1}, "on_each_pair's_order": {"agree": 53, "disagree": 0, "too_close_to_tell": 2}, "mean_difference": -0.553, "mean_absolute_difference_as_percent_of_the_mean_size": 106.9, "mean_absolute_difference_in_changes_between_members_as_percent_of_their_mean_size": 14.2}}}]}